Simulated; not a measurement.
{"material": "In in Ag at 750 K", "family": "solutes at the grain boundaries of a chip's metals", "design": {"metal": "Ag", "solute": "In", "kelvin": 750}, "subject": "A solute's segregation to high-angle grain boundaries of a metal", "method": "The DFT code: r²SCAN with PAW at 420 eV and Gaussian smearing of 0.2 eV, extrapolated to none, with spin where the host is Ni, and a starting spin on solutes that may keep one. One solute lies in a cube of 108 atoms, or at one of three high-angle boundaries in a periodic bicrystal of 88 to 100. The learned potential PET-OMat (or PET-MAD, for O and F in Ni) picks up to four sites at each, and DFT relaxes them. The boundaries' widths, the harmonic vibrations and the thermal expansion come from such a potential. White and Coghlan's isotherm combines the sites. Each energy is corrected, from DFT's stress, for the strain that the cell would release if the grain could swell or the boundary widen. The boundary's stiffness is the potential's.", "check_against_measurements": {"summary": "Fourteen pairs, eleven in Cu or Ni and one each in Al, Pt and Nb, were compared with tracer diffusion, Auger spectra, microanalysis and boundary energies (among them Divinski and co-workers' on Ag, Bi, Ge and Ni in Cu), whose methods can differ by 0.3 eV, and by 0.9 for Fe in Cu. The change between two solutes, which was tested only in Cu and Ni, was 0.28 eV off, against 0.46 for predicting no change (in Cu alone, 0.27 against 0.34), with 17 of 18 large changes in the right direction, and our values were on average 0.2 eV too strong, and up to 0.5, or 0.7 for Co in Nb, a metal that isn't offered because one of our boundaries in it is unsound. The measured values were about 0.6 of ours, so the error grows with the strength, and none stronger than −1.1 eV was checked outside Fe. In Fe, which isn't offered, ten pairs did worse than predicting no change (0.55 against 0.35). Six more pairs, whose measurements are probably only bounds, came out 0.2 to 0.7 eV stronger than those, and nothing checks a solute in Ag, the deepest site or the added volume. The clean boundaries' energies, which the reports print, failed a check against hot metals (0.92 J/m² in Cu, against 0.63).", "properties": {"free energy of segregation to the boundaries": {"bar": "missed, with an error in a change of 0.28 eV on the fourteen pairs that we picked after seeing the measurements and before calculating, which is just at the bar and beats the 0.46 of predicting no change, and of 0.47 eV, with 12 of 18 large changes in the right direction, under the rules as first written, where predicting no change gives 0.39", "least_change_taken_as_resolved": "0.55 eV"}}, "failed": {"a clean boundary's energy": "an error in a change of 0.60 in the logarithm, against a bar of 0.30 and 0.50 for predicting no change"}}, "limits": "Three ordered boundaries stand for a polycrystal's. The sites fill independently, so solutes neither attract nor repel one another, beyond their own images 7 to 10 Å away. Whether the solute would dissolve or precipitate isn't tested. A site is set aside if the boundary rebuilds around it and stays so without the solute. In the small cell one grain can slide about 1 Å towards a solute. Such sites are kept, and their number is rough. A solute with no preference comes out near −0.05 eV, since the sites that are counted can make several monolayers. A solute with spin starts from one state in each cell, and no lower one is sought. In test cells of non-magnetic metals, of which only Cu's had a grain boundary, other starts lowered none by more than 0.13 eV, except Co in Au (0.7 eV).", "values": [{"property": "volume that one dissolved atom adds", "value": 4.153, "unit": "Å³"}, {"property": "free energy of segregation to the boundaries", "value": -0.105, "unit": "eV"}, {"property": "segregation energy at the deepest site that was calculated", "value": -0.209, "unit": "eV"}], "free_energy_of_segregation_eV_by_kelvin": {"400": -0.122, "500": -0.115, "600": -0.11, "700": -0.106, "800": -0.104, "900": -0.105}, "report": "Ag is fcc here, with a = 4.105 Å and a bulk modulus of 102 GPa.\nIn the grain, In (in place of one Ag, 12 neighbours at 2.93 Å and the next at 4.12) changes the volume by +4.15 Å³, or +24% of one Ag atom's. The learned potential PET-OMat relaxed that cell, and r²SCAN's forces on it were too small to ask for a further step.\nThe energy to move one In from the grain to each site, without vibrations, so that a negative one attracts it. The learned potential PET-OMat picked and first relaxed these sites, and r²SCAN in the DFT code relaxed them further wherever its forces asked for that. A site's number names a place in that clean boundary, and is the same for every solute in this metal. Its count can take in other sites that are nearly alike.\n  Σ5(210) tilt, clean 0.58 J/m² at 0 K:\n    -0.21 eV, counted as 5.3 sites/nm² (in place of one Ag, 0.0 Å from site 3, 12 neighbours at 3.00–3.10 Å and the next at 4.10)\n    -0.14 eV, counted as 10.6 sites/nm² (in place of one Ag, 0.1 Å from site 1, with like sites only 2.62 Å apart, 10 neighbours at 2.63–3.10 Å and the next at 3.96)\n    -0.11 eV, counted as 10.6 sites/nm² (in place of one Ag, 0.1 Å from site 2, 11 neighbours at 2.82–3.16 Å and the next at 3.72)\n    +0.17 eV, counted as 5.3 sites/nm² (interstitial, 10 neighbours at 2.64–3.04 Å and the next at 3.66)\n  Σ9(221) tilt, clean 0.45 J/m² at 0 K:\n    +0.03 eV, counted as 7.9 sites/nm² (in place of one Ag, 0.0 Å from site 1, with like sites only 2.90 Å apart, 10 neighbours at 2.76–2.93 Å and the next at 3.98)\n    +0.03 eV, counted as 7.9 sites/nm² (in place of one Ag, 0.1 Å from site 4, with like sites only 2.90 Å apart, 11 neighbours at 2.86–3.03 Å and the next at 3.55)\n    +0.05 eV, counted as 7.9 sites/nm² (in place of one Ag, 0.1 Å from site 7, with like sites only 2.90 Å apart, 11 neighbours at 2.86–3.02 Å and the next at 4.03)\n  Σ5(100) twist, clean 0.47 J/m² at 0 K:\n    -0.19 eV, counted as 4.7 sites/nm² (in place of one Ag, 0.0 Å from site 2, 12 neighbours at 3.01–3.06 Å and the next at 4.05)\n    -0.14 eV, counted as 19.0 sites/nm² (in place of one Ag, 0.1 Å from site 1, with like sites only 2.71 Å apart, 10 neighbours at 2.72–3.07 Å and the next at 3.64)\n    -0.03 eV, counted as 19.0 sites/nm² (in place of one Ag, 0.0 Å from site 3, with like sites only 2.85 Å apart, 12 neighbours at 2.87–3.06 Å and the next at 4.03)\n    +0.41 eV, counted as 4.7 sites/nm² (interstitial, with the grains slid, 11 neighbours at 2.65–3.38 Å and the next at 4.02)\nTo the three boundaries together, at 750 K and a quarter of a monolayer, the free energy of segregation is -0.10 eV. It would be -0.18 without the vibrations and thermal expansion, which are the learned potential's, on the structures that it relaxed.", "cells": [{"cell": "clean grain", "dft_version": "0.2.0", "k_mesh": [6, 6, 6], "energy_eV": -821225.5032094361, "stress_GPa": [[0.0319, -0.0, 0.0], [-0.0, 0.0319, -0.0], [0.0, -0.0, 0.0319]], "total_site_moment_bohr_magnetons": 0.0, "start_made_by": "the ideal lattice", "start_angstrom": {"symbols": ["Ag", "Ag", "Ag", "Ag", "Ag", "Ag", "Ag", "Ag", "Ag", "Ag", "Ag", "Ag", "Ag", "Ag", "Ag", "Ag", "Ag", "Ag", "Ag", "Ag", "Ag", "Ag", "Ag", "Ag", "Ag", "Ag", "Ag", "Ag", "Ag", "Ag", "Ag", "Ag", "Ag", "Ag", "Ag", "Ag", "Ag", "Ag", "Ag", "Ag", "Ag", "Ag", "Ag", "Ag", "Ag", "Ag", "Ag", "Ag", "Ag", "Ag", "Ag", "Ag", "Ag", "Ag", "Ag", "Ag", "Ag", "Ag", "Ag", "Ag", "Ag", "Ag", "Ag", "Ag", "Ag", "Ag", "Ag", "Ag", "Ag", "Ag", "Ag", "Ag", "Ag", "Ag", "Ag", "Ag", "Ag", "Ag", "Ag", "Ag", "Ag", "Ag", "Ag", "Ag", "Ag", "Ag", "Ag", "Ag", "Ag", "Ag", "Ag", "Ag", "Ag", "Ag", "Ag", "Ag", "Ag", "Ag", "Ag", "Ag", "Ag", "Ag", "Ag", "Ag", "Ag", "Ag", "Ag", "Ag"], "cell": [[12.3144, 0.0, 0.0], [0.0, 12.3144, 0.0], [0.0, 0.0, 12.3144]], "positions": [[0.0, 0.0, 0.0], [0.0, 2.0524, 2.0524], [2.0524, 0.0, 2.0524], [2.0524, 2.0524, 0.0], [0.0, 0.0, 4.1048], [0.0, 2.0524, 6.1572], [2.0524, 0.0, 6.1572], [2.0524, 2.0524, 4.1048], [0.0, 0.0, 8.2096], [0.0, 2.0524, 10.262], [2.0524, 0.0, 10.262], [2.0524, 2.0524, 8.2096], [0.0, 4.1048, 0.0], [0.0, 6.1572, 2.0524], [2.0524, 4.1048, 2.0524], [2.0524, 6.1572, 0.0], [0.0, 4.1048, 4.1048], [0.0, 6.1572, 6.1572], [2.0524, 4.1048, 6.1572], [2.0524, 6.1572, 4.1048], [0.0, 4.1048, 8.2096], [0.0, 6.1572, 10.262], [2.0524, 4.1048, 10.262], [2.0524, 6.1572, 8.2096], [0.0, 8.2096, 0.0], [0.0, 10.262, 2.0524], [2.0524, 8.2096, 2.0524], [2.0524, 10.262, 0.0], [0.0, 8.2096, 4.1048], [0.0, 10.262, 6.1572], [2.0524, 8.2096, 6.1572], [2.0524, 10.262, 4.1048], [0.0, 8.2096, 8.2096], [0.0, 10.262, 10.262], [2.0524, 8.2096, 10.262], [2.0524, 10.262, 8.2096], [4.1048, 0.0, 0.0], [4.1048, 2.0524, 2.0524], [6.1572, 0.0, 2.0524], [6.1572, 2.0524, 0.0], [4.1048, 0.0, 4.1048], [4.1048, 2.0524, 6.1572], [6.1572, 0.0, 6.1572], [6.1572, 2.0524, 4.1048], [4.1048, 0.0, 8.2096], [4.1048, 2.0524, 10.262], [6.1572, 0.0, 10.262], [6.1572, 2.0524, 8.2096], [4.1048, 4.1048, 0.0], [4.1048, 6.1572, 2.0524], [6.1572, 4.1048, 2.0524], [6.1572, 6.1572, 0.0], [4.1048, 4.1048, 4.1048], [4.1048, 6.1572, 6.1572], [6.1572, 4.1048, 6.1572], [6.1572, 6.1572, 4.1048], [4.1048, 4.1048, 8.2096], [4.1048, 6.1572, 10.262], [6.1572, 4.1048, 10.262], [6.1572, 6.1572, 8.2096], [4.1048, 8.2096, 0.0], [4.1048, 10.262, 2.0524], [6.1572, 8.2096, 2.0524], [6.1572, 10.262, 0.0], [4.1048, 8.2096, 4.1048], [4.1048, 10.262, 6.1572], [6.1572, 8.2096, 6.1572], [6.1572, 10.262, 4.1048], [4.1048, 8.2096, 8.2096], [4.1048, 10.262, 10.262], [6.1572, 8.2096, 10.262], [6.1572, 10.262, 8.2096], [8.2096, 0.0, 0.0], [8.2096, 2.0524, 2.0524], [10.262, 0.0, 2.0524], [10.262, 2.0524, 0.0], [8.2096, 0.0, 4.1048], [8.2096, 2.0524, 6.1572], [10.262, 0.0, 6.1572], [10.262, 2.0524, 4.1048], [8.2096, 0.0, 8.2096], [8.2096, 2.0524, 10.262], [10.262, 0.0, 10.262], [10.262, 2.0524, 8.2096], [8.2096, 4.1048, 0.0], [8.2096, 6.1572, 2.0524], [10.262, 4.1048, 2.0524], [10.262, 6.1572, 0.0], [8.2096, 4.1048, 4.1048], [8.2096, 6.1572, 6.1572], [10.262, 4.1048, 6.1572], [10.262, 6.1572, 4.1048], [8.2096, 4.1048, 8.2096], [8.2096, 6.1572, 10.262], [10.262, 4.1048, 10.262], [10.262, 6.1572, 8.2096], [8.2096, 8.2096, 0.0], [8.2096, 10.262, 2.0524], [10.262, 8.2096, 2.0524], [10.262, 10.262, 0.0], [8.2096, 8.2096, 4.1048], [8.2096, 10.262, 6.1572], [10.262, 8.2096, 6.1572], [10.262, 10.262, 4.1048], [8.2096, 8.2096, 8.2096], [8.2096, 10.262, 10.262], [10.262, 8.2096, 10.262], [10.262, 10.262, 8.2096]]}, "relaxed_by_dft_angstrom": {"symbols": ["Ag", "Ag", "Ag", "Ag", "Ag", "Ag", "Ag", "Ag", "Ag", "Ag", "Ag", "Ag", "Ag", "Ag", "Ag", "Ag", "Ag", "Ag", "Ag", "Ag", "Ag", "Ag", "Ag", "Ag", "Ag", "Ag", "Ag", "Ag", "Ag", "Ag", "Ag", "Ag", "Ag", "Ag", "Ag", "Ag", "Ag", "Ag", "Ag", "Ag", "Ag", "Ag", "Ag", "Ag", "Ag", "Ag", "Ag", "Ag", "Ag", "Ag", "Ag", "Ag", "Ag", "Ag", "Ag", "Ag", "Ag", "Ag", "Ag", "Ag", "Ag", "Ag", "Ag", "Ag", "Ag", "Ag", "Ag", "Ag", "Ag", "Ag", "Ag", "Ag", "Ag", "Ag", "Ag", "Ag", "Ag", "Ag", "Ag", "Ag", "Ag", "Ag", "Ag", "Ag", "Ag", "Ag", "Ag", "Ag", "Ag", "Ag", "Ag", "Ag", "Ag", "Ag", "Ag", "Ag", "Ag", "Ag", "Ag", "Ag", "Ag", "Ag", "Ag", "Ag", "Ag", "Ag", "Ag", "Ag"], "cell": [[12.3144, 0.0, 0.0], [0.0, 12.3144, 0.0], [0.0, 0.0, 12.3144]], "positions": [[0.0, 0.0, 0.0], [0.0, 2.0524, 2.0524], [2.0524, 0.0, 2.0524], [2.0524, 2.0524, 0.0], [0.0, 0.0, 4.1048], [0.0, 2.0524, 6.1572], [2.0524, 0.0, 6.1572], [2.0524, 2.0524, 4.1048], [0.0, 0.0, 8.2096], [0.0, 2.0524, 10.262], [2.0524, 0.0, 10.262], [2.0524, 2.0524, 8.2096], [0.0, 4.1048, 0.0], [0.0, 6.1572, 2.0524], [2.0524, 4.1048, 2.0524], [2.0524, 6.1572, 0.0], [0.0, 4.1048, 4.1048], [0.0, 6.1572, 6.1572], [2.0524, 4.1048, 6.1572], [2.0524, 6.1572, 4.1048], [0.0, 4.1048, 8.2096], [0.0, 6.1572, 10.262], [2.0524, 4.1048, 10.262], [2.0524, 6.1572, 8.2096], [0.0, 8.2096, 0.0], [0.0, 10.262, 2.0524], [2.0524, 8.2096, 2.0524], [2.0524, 10.262, 0.0], [0.0, 8.2096, 4.1048], [0.0, 10.262, 6.1572], [2.0524, 8.2096, 6.1572], [2.0524, 10.262, 4.1048], [0.0, 8.2096, 8.2096], [0.0, 10.262, 10.262], [2.0524, 8.2096, 10.262], [2.0524, 10.262, 8.2096], [4.1048, 0.0, 0.0], [4.1048, 2.0524, 2.0524], [6.1572, 0.0, 2.0524], [6.1572, 2.0524, 0.0], [4.1048, 0.0, 4.1048], [4.1048, 2.0524, 6.1572], [6.1572, 0.0, 6.1572], [6.1572, 2.0524, 4.1048], [4.1048, 0.0, 8.2096], [4.1048, 2.0524, 10.262], [6.1572, 0.0, 10.262], [6.1572, 2.0524, 8.2096], [4.1048, 4.1048, 0.0], [4.1048, 6.1572, 2.0524], [6.1572, 4.1048, 2.0524], [6.1572, 6.1572, 0.0], [4.1048, 4.1048, 4.1048], [4.1048, 6.1572, 6.1572], [6.1572, 4.1048, 6.1572], [6.1572, 6.1572, 4.1048], [4.1048, 4.1048, 8.2096], [4.1048, 6.1572, 10.262], [6.1572, 4.1048, 10.262], [6.1572, 6.1572, 8.2096], [4.1048, 8.2096, 0.0], [4.1048, 10.262, 2.0524], [6.1572, 8.2096, 2.0524], [6.1572, 10.262, 0.0], [4.1048, 8.2096, 4.1048], [4.1048, 10.262, 6.1572], [6.1572, 8.2096, 6.1572], [6.1572, 10.262, 4.1048], [4.1048, 8.2096, 8.2096], [4.1048, 10.262, 10.262], [6.1572, 8.2096, 10.262], [6.1572, 10.262, 8.2096], [8.2096, 0.0, 0.0], [8.2096, 2.0524, 2.0524], [10.262, 0.0, 2.0524], [10.262, 2.0524, 0.0], [8.2096, 0.0, 4.1048], [8.2096, 2.0524, 6.1572], [10.262, 0.0, 6.1572], [10.262, 2.0524, 4.1048], [8.2096, 0.0, 8.2096], [8.2096, 2.0524, 10.262], [10.262, 0.0, 10.262], [10.262, 2.0524, 8.2096], [8.2096, 4.1048, 0.0], [8.2096, 6.1572, 2.0524], [10.262, 4.1048, 2.0524], [10.262, 6.1572, 0.0], [8.2096, 4.1048, 4.1048], [8.2096, 6.1572, 6.1572], [10.262, 4.1048, 6.1572], [10.262, 6.1572, 4.1048], [8.2096, 4.1048, 8.2096], [8.2096, 6.1572, 10.262], [10.262, 4.1048, 10.262], [10.262, 6.1572, 8.2096], [8.2096, 8.2096, 0.0], [8.2096, 10.262, 2.0524], [10.262, 8.2096, 2.0524], [10.262, 10.262, 0.0], [8.2096, 8.2096, 4.1048], [8.2096, 10.262, 6.1572], [10.262, 8.2096, 6.1572], [10.262, 10.262, 4.1048], [8.2096, 8.2096, 8.2096], [8.2096, 10.262, 10.262], [10.262, 8.2096, 10.262], [10.262, 10.262, 8.2096]]}}, {"cell": "grain with one In", "site": "in place of one Ag, 12 neighbours at 2.93 Å and the next at 4.12", "energy_from_the_grain_eV": 0.0, "k_mesh": [6, 6, 6], "energy_eV": -819233.6001121821, "stress_GPa": [[-0.1954, -0.0, -0.0], [-0.0, -0.1954, -0.0], [-0.0, -0.0, -0.1954]], "total_site_moment_bohr_magnetons": 0.0, "start_made_by": "relaxation in the learned potential PET-OMat", "start_angstrom": {"symbols": ["In", "Ag", "Ag", "Ag", "Ag", "Ag", "Ag", "Ag", "Ag", "Ag", "Ag", "Ag", "Ag", "Ag", "Ag", "Ag", "Ag", "Ag", "Ag", "Ag", "Ag", "Ag", "Ag", "Ag", "Ag", "Ag", "Ag", "Ag", "Ag", "Ag", "Ag", "Ag", "Ag", "Ag", "Ag", "Ag", "Ag", "Ag", "Ag", "Ag", "Ag", "Ag", "Ag", "Ag", "Ag", "Ag", "Ag", "Ag", "Ag", "Ag", "Ag", "Ag", "Ag", "Ag", "Ag", "Ag", "Ag", "Ag", "Ag", "Ag", "Ag", "Ag", "Ag", "Ag", "Ag", "Ag", "Ag", "Ag", "Ag", "Ag", "Ag", "Ag", "Ag", "Ag", "Ag", "Ag", "Ag", "Ag", "Ag", "Ag", "Ag", "Ag", "Ag", "Ag", "Ag", "Ag", "Ag", "Ag", "Ag", "Ag", "Ag", "Ag", "Ag", "Ag", "Ag", "Ag", "Ag", "Ag", "Ag", "Ag", "Ag", "Ag", "Ag", "Ag", "Ag", "Ag", "Ag", "Ag"], "cell": [[12.3144, 0.0, 0.0], [0.0, 12.3144, 0.0], [0.0, 0.0, 12.3144]], "positions": [[0.001142, 0.002503, 0.005775], [0.001142, 2.074258, 2.07753], [2.072896, 0.002503, 2.07753], [2.072896, 2.074258, 0.005775], [0.001142, 0.002503, 4.124299], [0.001142, 2.058694, 6.162975], [2.057332, 0.002503, 6.162975], [2.058143, 2.059505, 4.117326], [0.001142, 0.002503, 8.201651], [0.001142, 2.074258, 10.24842], [2.072896, 0.002503, 10.24842], [2.058143, 2.059505, 8.208624], [0.001142, 4.121027, 0.005775], [0.001142, 6.159703, 2.061966], [2.058143, 4.114054, 2.062777], [2.057332, 6.159703, 0.005775], [0.001142, 4.111955, 4.115227], [0.001142, 6.159703, 6.162975], [2.055288, 4.109951, 6.162975], [2.055288, 6.159703, 4.113223], [0.001142, 4.111955, 8.210724], [0.001142, 6.159703, 10.263984], [2.058143, 4.114054, 10.263173], [2.055288, 6.159703, 8.212728], [0.001142, 8.198379, 0.005775], [0.001142, 10.245149, 2.07753], [2.058143, 8.205352, 2.062777], [2.072896, 10.245149, 0.005775], [0.001142, 8.207452, 4.115227], [0.001142, 10.260712, 6.162975], [2.055288, 8.209456, 6.162975], [2.058143, 10.259901, 4.117326], [0.001142, 8.207452, 8.210724], [0.001142, 10.245149, 10.24842], [2.058143, 8.205352, 10.263173], [2.058143, 10.259901, 8.208624], [4.119666, 0.002503, 0.005775], [4.112692, 2.059505, 2.062777], [6.158342, 0.002503, 2.061966], [6.158342, 2.058694, 0.005775], [4.110593, 0.002503, 4.115227], [4.108589, 2.05665, 6.162975], [6.158342, 0.002503, 6.162975], [6.158342, 2.05665, 4.113223], [4.110593, 0.002503, 8.210724], [4.112692, 2.059505, 10.263173], [6.158342, 0.002503, 10.263984], [6.158342, 2.05665, 8.212728], [4.110593, 4.111955, 0.005775], [4.108589, 6.159703, 2.059922], [6.158342, 4.109951, 2.059922], [6.158342, 6.159703, 0.005775], [4.108372, 4.109734, 4.113006], [4.107149, 6.159703, 6.162975], [6.158342, 4.108511, 6.162975], [6.158342, 6.159703, 4.111783], [4.108372, 4.109734, 8.212944], [4.108589, 6.159703, 10.266028], [6.158342, 4.109951, 10.266028], [6.158342, 6.159703, 8.214167], [4.110593, 8.207452, 0.005775], [4.112692, 10.259901, 2.062777], [6.158342, 8.209456, 2.059922], [6.158342, 10.260712, 0.005775], [4.108372, 8.209672, 4.113006], [4.108589, 10.262756, 6.162975], [6.158342, 8.210895, 6.162975], [6.158342, 10.262756, 4.113223], [4.108372, 8.209672, 8.212944], [4.112692, 10.259901, 10.263173], [6.158342, 8.209456, 10.266028], [6.158342, 10.262756, 8.212728], [8.197017, 0.002503, 0.005775], [8.203991, 2.059505, 2.062777], [10.243787, 0.002503, 2.07753], [10.243787, 2.074258, 0.005775], [8.20609, 0.002503, 4.115227], [8.208094, 2.05665, 6.162975], [10.259351, 0.002503, 6.162975], [10.25854, 2.059505, 4.117326], [8.20609, 0.002503, 8.210724], [8.203991, 2.059505, 10.263173], [10.243787, 0.002503, 10.24842], [10.25854, 2.059505, 8.208624], [8.20609, 4.111955, 0.005775], [8.208094, 6.159703, 2.059922], [10.25854, 4.114054, 2.062777], [10.259351, 6.159703, 0.005775], [8.208311, 4.109734, 4.113006], [8.209534, 6.159703, 6.162975], [10.261395, 4.109951, 6.162975], [10.261395, 6.159703, 4.113223], [8.208311, 4.109734, 8.212944], [8.208094, 6.159703, 10.266028], [10.25854, 4.114054, 10.263173], [10.261395, 6.159703, 8.212728], [8.20609, 8.207452, 0.005775], [8.203991, 10.259901, 2.062777], [10.25854, 8.205352, 2.062777], [10.243787, 10.245149, 0.005775], [8.208311, 8.209672, 4.113006], [8.208094, 10.262756, 6.162975], [10.261395, 8.209456, 6.162975], [10.25854, 10.259901, 4.117326], [8.208311, 8.209672, 8.212944], [8.203991, 10.259901, 10.263173], [10.25854, 8.205352, 10.263173], [10.25854, 10.259901, 8.208624]]}, "relaxed_by_dft_angstrom": {"symbols": ["In", "Ag", "Ag", "Ag", "Ag", "Ag", "Ag", "Ag", "Ag", "Ag", "Ag", "Ag", "Ag", "Ag", "Ag", "Ag", "Ag", "Ag", "Ag", "Ag", "Ag", "Ag", "Ag", "Ag", "Ag", "Ag", "Ag", "Ag", "Ag", "Ag", "Ag", "Ag", "Ag", "Ag", "Ag", "Ag", "Ag", "Ag", "Ag", "Ag", "Ag", "Ag", "Ag", "Ag", "Ag", "Ag", "Ag", "Ag", "Ag", "Ag", "Ag", "Ag", "Ag", "Ag", "Ag", "Ag", "Ag", "Ag", "Ag", "Ag", "Ag", "Ag", "Ag", "Ag", "Ag", "Ag", "Ag", "Ag", "Ag", "Ag", "Ag", "Ag", "Ag", "Ag", "Ag", "Ag", "Ag", "Ag", "Ag", "Ag", "Ag", "Ag", "Ag", "Ag", "Ag", "Ag", "Ag", "Ag", "Ag", "Ag", "Ag", "Ag", "Ag", "Ag", "Ag", "Ag", "Ag", "Ag", "Ag", "Ag", "Ag", "Ag", "Ag", "Ag", "Ag", "Ag", "Ag", "Ag"], "cell": [[12.3144, 0.0, 0.0], [0.0, 12.3144, 0.0], [0.0, 0.0, 12.3144]], "positions": [[0.001142, 0.002503, 0.005775], [0.001142, 2.074258, 2.07753], [2.072896, 0.002503, 2.07753], [2.072896, 2.074258, 0.005775], [0.001142, 0.002503, 4.124299], [0.001142, 2.058694, 6.162975], [2.057332, 0.002503, 6.162975], [2.058144, 2.059505, 4.117326], [0.001142, 0.002503, 8.201651], [0.001142, 2.074258, 10.24842], [2.072896, 0.002503, 10.24842], [2.058144, 2.059505, 8.208624], [0.001142, 4.121027, 0.005775], [0.001142, 6.159703, 2.061966], [2.058144, 4.114054, 2.062777], [2.057332, 6.159703, 0.005775], [0.001142, 4.111955, 4.115227], [0.001142, 6.159703, 6.162975], [2.055288, 4.109951, 6.162975], [2.055288, 6.159703, 4.113223], [0.001142, 4.111955, 8.210724], [0.001142, 6.159703, 10.263984], [2.058144, 4.114054, 10.263173], [2.055288, 6.159703, 8.212728], [0.001142, 8.198379, 0.005775], [0.001142, 10.245148, 2.07753], [2.058144, 8.205352, 2.062777], [2.072896, 10.245148, 0.005775], [0.001142, 8.207452, 4.115227], [0.001142, 10.260712, 6.162975], [2.055288, 8.209456, 6.162975], [2.058144, 10.259901, 4.117326], [0.001142, 8.207452, 8.210724], [0.001142, 10.245148, 10.24842], [2.058144, 8.205352, 10.263173], [2.058144, 10.259901, 8.208624], [4.119666, 0.002503, 0.005775], [4.112693, 2.059505, 2.062777], [6.158342, 0.002503, 2.061966], [6.158342, 2.058694, 0.005775], [4.110593, 0.002503, 4.115227], [4.108589, 2.05665, 6.162975], [6.158342, 0.002503, 6.162975], [6.158342, 2.05665, 4.113223], [4.110593, 0.002503, 8.210724], [4.112693, 2.059505, 10.263173], [6.158342, 0.002503, 10.263984], [6.158342, 2.05665, 8.212728], [4.110593, 4.111955, 0.005775], [4.108589, 6.159703, 2.059922], [6.158342, 4.109951, 2.059922], [6.158342, 6.159703, 0.005775], [4.108373, 4.109734, 4.113006], [4.10715, 6.159703, 6.162975], [6.158342, 4.108511, 6.162975], [6.158342, 6.159703, 4.111783], [4.108373, 4.109734, 8.212944], [4.108589, 6.159703, 10.266028], [6.158342, 4.109951, 10.266028], [6.158342, 6.159703, 8.214167], [4.110593, 8.207452, 0.005775], [4.112693, 10.259901, 2.062777], [6.158342, 8.209456, 2.059922], [6.158342, 10.260712, 0.005775], [4.108373, 8.209672, 4.113006], [4.108589, 10.262756, 6.162975], [6.158342, 8.210895, 6.162975], [6.158342, 10.262756, 4.113223], [4.108373, 8.209672, 8.212944], [4.112693, 10.259901, 10.263173], [6.158342, 8.209456, 10.266028], [6.158342, 10.262756, 8.212728], [8.197018, 0.002503, 0.005775], [8.203991, 2.059505, 2.062777], [10.243787, 0.002503, 2.07753], [10.243787, 2.074258, 0.005775], [8.20609, 0.002503, 4.115227], [8.208094, 2.05665, 6.162975], [10.259351, 0.002503, 6.162975], [10.25854, 2.059505, 4.117326], [8.20609, 0.002503, 8.210724], [8.203991, 2.059505, 10.263173], [10.243787, 0.002503, 10.24842], [10.25854, 2.059505, 8.208624], [8.20609, 4.111955, 0.005775], [8.208094, 6.159703, 2.059922], [10.25854, 4.114054, 2.062777], [10.259351, 6.159703, 0.005775], [8.208311, 4.109734, 4.113006], [8.209534, 6.159703, 6.162975], [10.261395, 4.109951, 6.162975], [10.261395, 6.159703, 4.113223], [8.208311, 4.109734, 8.212944], [8.208094, 6.159703, 10.266028], [10.25854, 4.114054, 10.263173], [10.261395, 6.159703, 8.212728], [8.20609, 8.207452, 0.005775], [8.203991, 10.259901, 2.062777], [10.25854, 8.205352, 2.062777], [10.243787, 10.245148, 0.005775], [8.208311, 8.209672, 4.113006], [8.208094, 10.262756, 6.162975], [10.261395, 8.209456, 6.162975], [10.25854, 10.259901, 4.117326], [8.208311, 8.209672, 8.212944], [8.203991, 10.259901, 10.263173], [10.25854, 8.205352, 10.263173], [10.25854, 10.259901, 8.208624]]}}, {"cell": "clean Σ5(210) tilt boundary", "dft_version": "0.2.0", "k_mesh": [4, 4, 2], "energy_eV": -669141.2362920506, "stress_GPa": [[1.3057, 0.0132, -0.051], [0.0132, 1.2014, -0.0034], [-0.051, -0.0034, -0.1308]], "total_site_moment_bohr_magnetons": 0.0, "start_made_by": "relaxation in the learned potential PET-OMat", "start_angstrom": {"symbols": ["Ag", "Ag", "Ag", "Ag", "Ag", "Ag", "Ag", "Ag", "Ag", "Ag", "Ag", "Ag", "Ag", "Ag", "Ag", "Ag", "Ag", "Ag", "Ag", "Ag", "Ag", "Ag", "Ag", "Ag", "Ag", "Ag", "Ag", "Ag", "Ag", "Ag", "Ag", "Ag", "Ag", "Ag", "Ag", "Ag", "Ag", "Ag", "Ag", "Ag", "Ag", "Ag", "Ag", "Ag", "Ag", "Ag", "Ag", "Ag", "Ag", "Ag", "Ag", "Ag", "Ag", "Ag", "Ag", "Ag", "Ag", "Ag", "Ag", "Ag", "Ag", "Ag", "Ag", "Ag", "Ag", "Ag", "Ag", "Ag", "Ag", "Ag", "Ag", "Ag", "Ag", "Ag", "Ag", "Ag", "Ag", "Ag", "Ag", "Ag", "Ag", "Ag", "Ag", "Ag", "Ag", "Ag", "Ag", "Ag"], "cell": [[8.2096, 0.0, 0.0], [0.0, 9.178612, 0.0], [-2.086607, -0.99435, 21.018016]], "positions": [[4.089024, 8.256293, 16.627989], [6.142003, 0.903099, 17.234686], [4.088238, 2.681106, 18.264628], [4.086568, -0.025591, 19.234458], [6.138613, 1.785437, 20.091038], [6.138216, -0.969937, 21.029287], [2.067226, 1.858345, 0.949521], [4.119271, 3.669373, 1.806101], [4.117601, 0.962676, 2.775931], [2.063837, 2.740683, 3.805873], [2.064415, -0.023205, 4.41257], [4.09485, 1.889257, 15.314004], [6.152598, 3.696164, 14.006377], [2.047159, 0.931087, 13.394127], [4.10083, 2.707846, 12.372194], [4.102263, 0.012988, 11.399989], [2.05052, 1.821891, 10.520279], [4.103576, 3.630794, 9.64057], [4.10501, 0.935936, 8.668365], [6.158681, 2.712695, 7.646432], [2.053241, -0.052382, 7.034182], [4.11099, 1.754525, 5.726555], [6.141424, 3.666987, 16.627989], [-0.015197, 5.492405, 17.234686], [6.140638, 7.270412, 18.264628], [6.138968, 4.563715, 19.234458], [-0.018587, 6.374743, 20.091038], [-0.018984, 3.619369, 21.029287], [4.119626, 6.447651, 0.949521], [6.171671, 8.258678, 1.806101], [6.170001, 5.551982, 2.775931], [4.116237, 7.329989, 3.805873], [4.116815, 4.566101, 4.41257], [6.14725, 6.478562, 15.314004], [-0.004602, 8.28547, 14.006377], [4.099559, 5.520393, 13.394127], [6.15323, 7.297152, 12.372194], [6.154663, 4.602294, 11.399989], [4.10292, 6.411197, 10.520279], [6.155976, 8.2201, 9.64057], [6.15741, 5.525242, 8.668365], [0.001481, 7.302001, 7.646432], [4.105641, 4.536924, 7.034182], [6.16339, 6.343831, 5.726555], [-0.015776, 8.256293, 16.627989], [2.037203, 0.903099, 17.234686], [-0.016562, 2.681106, 18.264628], [-0.018232, -0.025591, 19.234458], [2.033813, 1.785437, 20.091038], [2.033416, -0.969937, 21.029287], [6.172026, 1.858345, 0.949521], [0.014471, 3.669373, 1.806101], [0.012801, 0.962676, 2.775931], [6.168637, 2.740683, 3.805873], [6.169215, -0.023205, 4.41257], [-0.00995, 1.889257, 15.314004], [2.047798, 3.696164, 14.006377], [6.151959, 0.931087, 13.394127], [-0.00397, 2.707846, 12.372194], [-0.002537, 0.012988, 11.399989], [6.15532, 1.821891, 10.520279], [-0.001224, 3.630794, 9.64057], [0.00021, 0.935936, 8.668365], [2.053881, 2.712695, 7.646432], [6.158041, -0.052382, 7.034182], [0.00619, 1.754525, 5.726555], [2.036624, 3.666987, 16.627989], [4.089603, 5.492405, 17.234686], [2.035838, 7.270412, 18.264628], [2.034168, 4.563715, 19.234458], [4.086213, 6.374743, 20.091038], [4.085816, 3.619369, 21.029287], [0.014826, 6.447651, 0.949521], [2.066871, 8.258678, 1.806101], [2.065201, 5.551982, 2.775931], [0.011437, 7.329989, 3.805873], [0.012015, 4.566101, 4.41257], [2.04245, 6.478562, 15.314004], [4.100198, 8.28547, 14.006377], [-0.005241, 5.520393, 13.394127], [2.04843, 7.297152, 12.372194], [2.049863, 4.602294, 11.399989], [-0.00188, 6.411197, 10.520279], [2.051176, 8.2201, 9.64057], [2.05261, 5.525242, 8.668365], [4.106281, 7.302001, 7.646432], [0.000841, 4.536924, 7.034182], [2.05859, 6.343831, 5.726555]]}, "relaxed_by_dft_angstrom": {"symbols": ["Ag", "Ag", "Ag", "Ag", "Ag", "Ag", "Ag", "Ag", "Ag", "Ag", "Ag", "Ag", "Ag", "Ag", "Ag", "Ag", "Ag", "Ag", "Ag", "Ag", "Ag", "Ag", "Ag", "Ag", "Ag", "Ag", "Ag", "Ag", "Ag", "Ag", "Ag", "Ag", "Ag", "Ag", "Ag", "Ag", "Ag", "Ag", "Ag", "Ag", "Ag", "Ag", "Ag", "Ag", "Ag", "Ag", "Ag", "Ag", "Ag", "Ag", "Ag", "Ag", "Ag", "Ag", "Ag", "Ag", "Ag", "Ag", "Ag", "Ag", "Ag", "Ag", "Ag", "Ag", "Ag", "Ag", "Ag", "Ag", "Ag", "Ag", "Ag", "Ag", "Ag", "Ag", "Ag", "Ag", "Ag", "Ag", "Ag", "Ag", "Ag", "Ag", "Ag", "Ag", "Ag", "Ag", "Ag", "Ag"], "cell": [[8.2096, 0.0, 0.0], [0.0, 9.178612, 0.0], [-2.086607, -0.99435, 21.018016]], "positions": [[4.089024, 8.256293, 16.627989], [6.142003, 0.903099, 17.234686], [4.088238, 2.681106, 18.264628], [4.086568, -0.025591, 19.234458], [6.138613, 1.785437, 20.091038], [6.138216, -0.969937, 21.029287], [2.067226, 1.858345, 0.949521], [4.119271, 3.669373, 1.806101], [4.117601, 0.962676, 2.775931], [2.063837, 2.740683, 3.805873], [2.064415, -0.023205, 4.41257], [4.09485, 1.889257, 15.314004], [6.152598, 3.696164, 14.006377], [2.047159, 0.931087, 13.394127], [4.10083, 2.707846, 12.372194], [4.102263, 0.012988, 11.399989], [2.05052, 1.821891, 10.520279], [4.103576, 3.630794, 9.64057], [4.10501, 0.935936, 8.668365], [6.158681, 2.712695, 7.646432], [2.053241, -0.052382, 7.034182], [4.11099, 1.754525, 5.726555], [6.141424, 3.666987, 16.627989], [-0.015197, 5.492405, 17.234686], [6.140638, 7.270412, 18.264628], [6.138968, 4.563715, 19.234458], [-0.018587, 6.374743, 20.091038], [-0.018984, 3.619369, 21.029287], [4.119626, 6.447651, 0.949521], [6.171671, 8.258679, 1.806101], [6.170001, 5.551982, 2.775931], [4.116237, 7.329989, 3.805873], [4.116815, 4.566101, 4.41257], [6.14725, 6.478563, 15.314004], [-0.004602, 8.28547, 14.006377], [4.099559, 5.520393, 13.394127], [6.15323, 7.297152, 12.372194], [6.154663, 4.602294, 11.399989], [4.10292, 6.411197, 10.520279], [6.155976, 8.2201, 9.64057], [6.15741, 5.525242, 8.668365], [0.001481, 7.302001, 7.646432], [4.105641, 4.536924, 7.034182], [6.16339, 6.343831, 5.726555], [-0.015776, 8.256293, 16.627989], [2.037203, 0.903099, 17.234686], [-0.016562, 2.681106, 18.264628], [-0.018232, -0.025591, 19.234458], [2.033813, 1.785437, 20.091038], [2.033416, -0.969937, 21.029287], [6.172026, 1.858345, 0.949521], [0.014471, 3.669373, 1.806101], [0.012801, 0.962676, 2.775931], [6.168637, 2.740683, 3.805873], [6.169215, -0.023205, 4.41257], [-0.00995, 1.889257, 15.314004], [2.047798, 3.696164, 14.006377], [6.151959, 0.931087, 13.394127], [-0.00397, 2.707846, 12.372194], [-0.002537, 0.012988, 11.399989], [6.15532, 1.821891, 10.520279], [-0.001224, 3.630794, 9.64057], [0.00021, 0.935936, 8.668365], [2.053881, 2.712695, 7.646432], [6.158041, -0.052382, 7.034182], [0.00619, 1.754525, 5.726555], [2.036624, 3.666987, 16.627989], [4.089603, 5.492405, 17.234686], [2.035838, 7.270412, 18.264628], [2.034168, 4.563715, 19.234458], [4.086213, 6.374743, 20.091038], [4.085816, 3.619369, 21.029287], [0.014826, 6.447651, 0.949521], [2.066871, 8.258679, 1.806101], [2.065201, 5.551982, 2.775931], [0.011437, 7.329989, 3.805873], [0.012015, 4.566101, 4.41257], [2.04245, 6.478563, 15.314004], [4.100198, 8.28547, 14.006377], [-0.005241, 5.520393, 13.394127], [2.04843, 7.297152, 12.372194], [2.049863, 4.602294, 11.399989], [-0.00188, 6.411197, 10.520279], [2.051176, 8.2201, 9.64057], [2.05261, 5.525242, 8.668365], [4.106281, 7.302001, 7.646432], [0.000841, 4.536924, 7.034182], [2.05859, 6.343831, 5.726555]]}}, {"cell": "Σ5(210) tilt boundary with one In", "site": "in place of one Ag, 0.0 Å from site 3, 12 neighbours at 3.00–3.10 Å and the next at 4.10", "energy_from_the_grain_eV": -0.209, "k_mesh": [4, 4, 2], "energy_eV": -667149.5428762267, "stress_GPa": [[1.1479, 0.0131, -0.0319], [0.0131, 0.9408, -0.0078], [-0.0319, -0.0078, -0.3658]], "total_site_moment_bohr_magnetons": 0.0, "start_made_by": "relaxation in the learned potential PET-OMat", "start_angstrom": {"symbols": ["Ag", "Ag", "Ag", "Ag", "Ag", "Ag", "Ag", "Ag", "Ag", "Ag", "Ag", "Ag", "Ag", "Ag", "Ag", "Ag", "Ag", "Ag", "Ag", "Ag", "Ag", "Ag", "Ag", "Ag", "Ag", "Ag", "Ag", "Ag", "Ag", "Ag", "Ag", "Ag", "Ag", "Ag", "Ag", "Ag", "Ag", "Ag", "Ag", "Ag", "Ag", "Ag", "Ag", "Ag", "Ag", "Ag", "Ag", "Ag", "Ag", "Ag", "Ag", "Ag", "Ag", "Ag", "Ag", "In", "Ag", "Ag", "Ag", "Ag", "Ag", "Ag", "Ag", "Ag", "Ag", "Ag", "Ag", "Ag", "Ag", "Ag", "Ag", "Ag", "Ag", "Ag", "Ag", "Ag", "Ag", "Ag", "Ag", "Ag", "Ag", "Ag", "Ag", "Ag", "Ag", "Ag", "Ag", "Ag"], "cell": [[8.2096, 0.0, 0.0], [0.0, 9.178612, 0.0], [-2.086607, -0.99435, 21.018016]], "positions": [[4.086372, 8.250322, 16.63338], [6.116137, 0.895532, 17.285765], [4.086696, 2.691876, 18.297254], [4.085771, -0.02864, 19.248858], [6.137054, 1.788884, 20.114305], [6.135818, -0.96895, 21.040236], [2.065639, 1.862663, 0.964128], [4.11763, 3.67459, 1.818477], [4.117184, 0.968739, 2.783523], [2.062998, 2.748011, 3.816399], [2.063947, -0.015297, 4.416687], [4.094918, 1.875838, 15.320181], [6.134706, 3.705542, 14.005377], [2.073223, 0.924182, 13.355929], [4.103129, 2.716396, 12.352871], [4.104499, 0.008934, 11.394429], [2.052218, 1.823723, 10.50845], [4.105003, 3.632987, 9.631286], [4.105379, 0.937797, 8.667261], [6.158595, 2.717499, 7.641404], [2.053874, -0.048459, 7.035815], [4.11168, 1.756608, 5.729252], [6.119248, 3.675159, 16.641519], [-0.017534, 5.494591, 17.244487], [6.138705, 7.266653, 18.276858], [6.136216, 4.567893, 19.251807], [-0.019352, 6.37517, 20.101483], [-0.020398, 3.624811, 21.047447], [4.117724, 6.453054, 0.964109], [6.169957, 8.263398, 1.816171], [6.170026, 5.560837, 2.788607], [4.115465, 7.338029, 3.81791], [4.116558, 4.573438, 4.417942], [6.144761, 6.479165, 15.318709], [-0.002108, 8.277549, 14.00489], [4.101721, 5.526197, 13.390992], [6.155482, 7.29297, 12.37006], [6.154313, 4.604184, 11.395692], [4.104762, 6.410838, 10.516801], [6.157357, 8.219476, 9.639091], [6.158435, 5.528267, 8.667855], [0.002189, 7.30645, 7.648972], [4.105556, 4.544107, 7.035198], [6.164031, 6.349767, 5.732438], [-0.017907, 8.248811, 16.639602], [2.058113, 0.896132, 17.28426], [-0.018575, 2.691931, 18.297502], [-0.019605, -0.029428, 19.255105], [2.033291, 1.788365, 20.112739], [2.033227, -0.968471, 21.040789], [6.17051, 1.861296, 0.962168], [0.013703, 3.675052, 1.819827], [0.0118, 0.968366, 2.783407], [6.168414, 2.748265, 3.814468], [6.168551, -0.015112, 4.418], [-0.010263, 1.895969, 15.319282], [2.070658, 3.704817, 14.006393], [6.130453, 0.924906, 13.356972], [-0.001536, 2.716812, 12.353192], [-0.000778, 0.008432, 11.390098], [6.156866, 1.82363, 10.508498], [0.000669, 3.633419, 9.636224], [0.00135, 0.93998, 8.664307], [2.054797, 2.717311, 7.640294], [6.158173, -0.048731, 7.037241], [0.006338, 1.75823, 5.728786], [2.053728, 3.675243, 16.642537], [4.086747, 5.497821, 17.248936], [2.034282, 7.267123, 18.277603], [2.034599, 4.567629, 19.251492], [4.085314, 6.375338, 20.104873], [4.084373, 3.625379, 21.051906], [0.014267, 6.453333, 0.964044], [2.065683, 8.264078, 1.81381], [2.064828, 5.560486, 2.78764], [0.011275, 7.338485, 3.816696], [0.011622, 4.573994, 4.418784], [2.044065, 6.478332, 15.318663], [4.102344, 8.279824, 14.010184], [-0.003361, 5.522415, 13.395832], [2.050749, 7.292824, 12.369423], [2.053734, 4.603907, 11.395716], [0.000172, 6.409362, 10.521226], [2.052852, 8.219525, 9.638494], [2.052645, 5.528695, 8.667538], [4.106018, 7.306637, 7.646689], [0.00071, 4.54203, 7.03635], [2.057755, 6.348071, 5.73197]]}, "relaxed_by_dft_angstrom": {"symbols": ["Ag", "Ag", "Ag", "Ag", "Ag", "Ag", "Ag", "Ag", "Ag", "Ag", "Ag", "Ag", "Ag", "Ag", "Ag", "Ag", "Ag", "Ag", "Ag", "Ag", "Ag", "Ag", "Ag", "Ag", "Ag", "Ag", "Ag", "Ag", "Ag", "Ag", "Ag", "Ag", "Ag", "Ag", "Ag", "Ag", "Ag", "Ag", "Ag", "Ag", "Ag", "Ag", "Ag", "Ag", "Ag", "Ag", "Ag", "Ag", "Ag", "Ag", "Ag", "Ag", "Ag", "Ag", "Ag", "In", "Ag", "Ag", "Ag", "Ag", "Ag", "Ag", "Ag", "Ag", "Ag", "Ag", "Ag", "Ag", "Ag", "Ag", "Ag", "Ag", "Ag", "Ag", "Ag", "Ag", "Ag", "Ag", "Ag", "Ag", "Ag", "Ag", "Ag", "Ag", "Ag", "Ag", "Ag", "Ag"], "cell": [[8.2096, 0.0, 0.0], [0.0, 9.178612, 0.0], [-2.086607, -0.99435, 21.018016]], "positions": [[4.086931, 8.249774, 16.632081], [6.121579, 0.889879, 17.287423], [4.08632, 2.686494, 18.291767], [4.085641, -0.031491, 19.25142], [6.136869, 1.785538, 20.115684], [6.136878, -0.970013, 21.040648], [2.065173, 1.863034, 0.970195], [4.117208, 3.676183, 1.822284], [4.117051, 0.974395, 2.787087], [2.063977, 2.759929, 3.827506], [2.064274, -0.007175, 4.419096], [4.09439, 1.86046, 15.319263], [6.14283, 3.695736, 14.009855], [2.06917, 0.920131, 13.351239], [4.102926, 2.714886, 12.35539], [4.103379, 0.009309, 11.391627], [2.051848, 1.824074, 10.502541], [4.105152, 3.632103, 9.631601], [4.104906, 0.939967, 8.65814], [6.158599, 2.724745, 7.628099], [2.05032, -0.04476, 7.032284], [4.110976, 1.776735, 5.728081], [6.129477, 3.663755, 16.638364], [-0.018016, 5.486908, 17.239012], [6.139669, 7.262068, 18.273127], [6.134366, 4.562214, 19.251513], [-0.019458, 6.371432, 20.099695], [-0.020458, 3.625264, 21.053251], [4.116544, 6.452392, 0.966766], [6.170849, 8.264963, 1.814896], [6.169459, 5.56613, 2.79279], [4.11614, 7.348335, 3.823399], [4.11741, 4.5822, 4.422133], [6.146545, 6.46242, 15.319129], [-0.001006, 8.274534, 14.010226], [4.10178, 5.516325, 13.399081], [6.155863, 7.289928, 12.373105], [6.15358, 4.602083, 11.394403], [4.104616, 6.408822, 10.516276], [6.158147, 8.2195, 9.641952], [6.159286, 5.529534, 8.664103], [0.000902, 7.313228, 7.645227], [4.104225, 4.549169, 7.032164], [6.164666, 6.367148, 5.732274], [-0.0172, 8.246806, 16.636206], [2.052402, 0.89013, 17.286774], [-0.019004, 2.697215, 18.30742], [-0.019039, -0.02906, 19.253919], [2.033363, 1.785318, 20.11629], [2.032509, -0.970926, 21.040147], [6.171151, 1.862085, 0.969696], [0.01387, 3.675917, 1.82167], [0.012902, 0.974322, 2.788375], [6.169083, 2.758731, 3.825251], [6.16899, -0.005742, 4.418913], [-0.010619, 1.864295, 15.319304], [2.062833, 3.694603, 14.010182], [6.135594, 0.920079, 13.351823], [-0.001367, 2.723763, 12.344692], [-0.000934, 0.011831, 11.391488], [6.156665, 1.823966, 10.501579], [-9.3e-05, 3.63504, 9.632065], [0.000516, 0.941504, 8.661043], [2.053463, 2.724324, 7.629774], [6.160319, -0.044658, 7.032387], [0.008004, 1.775459, 5.728237], [2.044703, 3.664481, 16.638912], [4.08806, 5.486549, 17.2379], [2.033237, 7.261586, 18.272921], [2.036406, 4.562442, 19.251494], [4.085421, 6.371845, 20.102909], [4.084526, 3.623486, 21.053782], [0.014931, 6.452644, 0.967054], [2.065041, 8.265493, 1.813112], [2.064809, 5.564152, 2.793281], [0.012021, 7.349585, 3.824634], [0.011098, 4.582525, 4.420963], [2.041798, 6.461586, 15.319621], [4.101911, 8.279362, 14.012603], [-0.002346, 5.514641, 13.399836], [2.049645, 7.289819, 12.372846], [2.053792, 4.601528, 11.39446], [-0.001079, 6.408783, 10.519677], [2.051515, 8.219684, 9.641996], [2.051691, 5.529238, 8.66597], [4.105826, 7.313574, 7.640024], [0.002283, 4.548559, 7.030903], [2.058548, 6.366443, 5.731541]]}}, {"cell": "Σ5(210) tilt boundary with one In", "site": "in place of one Ag, 0.1 Å from site 1, with like sites only 2.62 Å apart, 10 neighbours at 2.63–3.10 Å and the next at 3.96", "energy_from_the_grain_eV": -0.144, "k_mesh": [4, 4, 2], "energy_eV": -667149.4770458716, "stress_GPa": [[1.1185, 0.0143, -0.03], [0.0143, 0.9137, 0.0128], [-0.03, 0.0128, -0.3719]], "total_site_moment_bohr_magnetons": 0.0, "start_made_by": "relaxation in the learned potential PET-OMat", "start_angstrom": {"symbols": ["Ag", "Ag", "Ag", "Ag", "Ag", "Ag", "Ag", "Ag", "Ag", "Ag", "Ag", "Ag", "Ag", "Ag", "Ag", "Ag", "Ag", "Ag", "Ag", "Ag", "Ag", "Ag", "Ag", "Ag", "Ag", "Ag", "Ag", "Ag", "Ag", "Ag", "Ag", "Ag", "Ag", "Ag", "Ag", "Ag", "Ag", "Ag", "Ag", "Ag", "Ag", "Ag", "Ag", "Ag", "Ag", "Ag", "Ag", "Ag", "Ag", "Ag", "Ag", "Ag", "Ag", "Ag", "Ag", "Ag", "Ag", "Ag", "Ag", "Ag", "Ag", "Ag", "Ag", "Ag", "Ag", "Ag", "Ag", "Ag", "Ag", "Ag", "Ag", "Ag", "Ag", "Ag", "Ag", "Ag", "Ag", "Ag", "In", "Ag", "Ag", "Ag", "Ag", "Ag", "Ag", "Ag", "Ag", "Ag"], "cell": [[8.2096, 0.0, 0.0], [0.0, 9.178612, 0.0], [-2.086607, -0.99435, 21.018016]], "positions": [[4.086535, 8.223556, 16.679883], [6.143483, 0.883928, 17.243039], [4.087841, 2.657915, 18.274634], [4.086702, -0.036207, 19.263174], [6.139294, 1.773659, 20.102779], [6.139391, -0.978432, 21.047168], [2.066384, 1.852661, 0.961209], [4.118822, 3.665332, 1.812996], [4.117185, 0.961979, 2.785668], [2.063671, 2.740918, 3.812092], [2.064917, -0.022891, 4.417742], [4.094531, 1.923765, 15.324137], [6.161983, 3.719449, 14.01201], [2.014218, 0.972381, 13.37514], [4.101743, 2.736754, 12.368065], [4.103392, 0.038316, 11.387713], [2.048138, 1.842122, 10.508324], [4.104167, 3.644247, 9.636755], [4.10504, 0.952323, 8.665196], [6.158776, 2.730317, 7.638911], [2.053481, -0.036298, 7.035453], [4.11099, 1.760252, 5.729249], [6.13919, 3.647603, 16.634988], [-0.016477, 5.467604, 17.257934], [6.148376, 7.252898, 18.292963], [6.140215, 4.546366, 19.245075], [-0.018614, 6.36041, 20.111502], [-0.019483, 3.608418, 21.03803], [4.120747, 6.439578, 0.957749], [6.170882, 8.253358, 1.81462], [6.170421, 5.548354, 2.780902], [4.116743, 7.329589, 3.810804], [4.116561, 4.566942, 4.415974], [6.175225, 6.441317, 15.344549], [-0.00408, 8.299646, 14.019078], [4.101277, 5.520492, 13.392821], [6.164672, 7.310832, 12.366469], [6.155781, 4.618716, 11.396912], [4.10381, 6.423911, 10.510783], [6.159199, 8.235841, 9.635935], [6.157179, 5.540624, 8.666516], [0.001376, 7.318428, 7.641408], [4.104201, 4.553492, 7.035684], [6.162681, 6.350477, 5.728016], [-0.015815, 8.234068, 16.644052], [2.03225, 0.884892, 17.244525], [-0.017616, 2.663926, 18.274258], [-0.018912, -0.037427, 19.249074], [2.032755, 1.773376, 20.102063], [2.031201, -0.977653, 21.04805], [6.171241, 1.853494, 0.966597], [0.014232, 3.665458, 1.812912], [0.013196, 0.961447, 2.785713], [6.168968, 2.74163, 3.815285], [6.169073, -0.023089, 4.416217], [-0.010005, 1.89897, 15.321548], [2.041013, 3.720328, 14.012857], [6.186665, 0.972404, 13.374244], [-0.002649, 2.741637, 12.357287], [-0.001882, 0.029791, 11.396172], [6.159174, 1.842196, 10.508196], [-0.000141, 3.648079, 9.632144], [8.9e-05, 0.952162, 8.663322], [2.053186, 2.729955, 7.639321], [6.15707, -0.036726, 7.03473], [0.007096, 1.761264, 5.728245], [2.035927, 3.647246, 16.636029], [4.087381, 5.462186, 17.26491], [2.026663, 7.253121, 18.29483], [2.032334, 4.545708, 19.244524], [4.086348, 6.363191, 20.102562], [4.085114, 3.608963, 21.034808], [0.012974, 6.43959, 0.958355], [2.066285, 8.252903, 1.817874], [2.06612, 5.549656, 2.780417], [0.011313, 7.329965, 3.810841], [0.01316, 4.567468, 4.41358], [2.012728, 6.439153, 15.344931], [4.101812, 8.326564, 14.050761], [-0.005005, 5.538571, 13.38542], [2.039201, 7.310501, 12.367072], [2.05041, 4.618646, 11.396884], [-0.000776, 6.425972, 10.514097], [2.049017, 8.235838, 9.636645], [2.052016, 5.541744, 8.666353], [4.105356, 7.318317, 7.642514], [0.000171, 4.554768, 7.032057], [2.058929, 6.350096, 5.727524]]}, "relaxed_by_dft_angstrom": {"symbols": ["Ag", "Ag", "Ag", "Ag", "Ag", "Ag", "Ag", "Ag", "Ag", "Ag", "Ag", "Ag", "Ag", "Ag", "Ag", "Ag", "Ag", "Ag", "Ag", "Ag", "Ag", "Ag", "Ag", "Ag", "Ag", "Ag", "Ag", "Ag", "Ag", "Ag", "Ag", "Ag", "Ag", "Ag", "Ag", "Ag", "Ag", "Ag", "Ag", "Ag", "Ag", "Ag", "Ag", "Ag", "Ag", "Ag", "Ag", "Ag", "Ag", "Ag", "Ag", "Ag", "Ag", "Ag", "Ag", "Ag", "Ag", "Ag", "Ag", "Ag", "Ag", "Ag", "Ag", "Ag", "Ag", "Ag", "Ag", "Ag", "Ag", "Ag", "Ag", "Ag", "Ag", "Ag", "Ag", "Ag", "Ag", "Ag", "In", "Ag", "Ag", "Ag", "Ag", "Ag", "Ag", "Ag", "Ag", "Ag"], "cell": [[8.2096, 0.0, 0.0], [0.0, 9.178612, 0.0], [-2.086607, -0.99435, 21.018016]], "positions": [[4.086535, 8.223556, 16.679883], [6.143483, 0.883928, 17.243039], [4.087841, 2.657915, 18.274634], [4.086702, -0.036207, 19.263174], [6.139294, 1.773659, 20.102779], [6.139391, -0.978432, 21.047168], [2.066384, 1.852661, 0.961209], [4.118822, 3.665332, 1.812996], [4.117185, 0.961979, 2.785668], [2.063671, 2.740918, 3.812092], [2.064917, -0.022891, 4.417742], [4.094531, 1.923765, 15.324137], [6.161983, 3.719449, 14.01201], [2.014218, 0.972381, 13.37514], [4.101743, 2.736754, 12.368065], [4.103392, 0.038316, 11.387713], [2.048138, 1.842122, 10.508324], [4.104167, 3.644247, 9.636755], [4.10504, 0.952323, 8.665196], [6.158776, 2.730317, 7.638911], [2.053481, -0.036298, 7.035453], [4.11099, 1.760252, 5.729249], [6.13919, 3.647603, 16.634988], [-0.016477, 5.467604, 17.257934], [6.148376, 7.252898, 18.292963], [6.140215, 4.546366, 19.245075], [-0.018614, 6.36041, 20.111502], [-0.019483, 3.608418, 21.03803], [4.120747, 6.439578, 0.957749], [6.170882, 8.253358, 1.81462], [6.170421, 5.548354, 2.780902], [4.116743, 7.329589, 3.810804], [4.116561, 4.566942, 4.415974], [6.175225, 6.441317, 15.344549], [-0.00408, 8.299646, 14.019078], [4.101277, 5.520492, 13.392821], [6.164672, 7.310832, 12.366469], [6.155781, 4.618716, 11.396912], [4.10381, 6.423911, 10.510783], [6.159199, 8.235841, 9.635935], [6.157179, 5.540624, 8.666516], [0.001376, 7.318428, 7.641408], [4.104201, 4.553492, 7.035684], [6.162681, 6.350477, 5.728016], [-0.015815, 8.234068, 16.644052], [2.03225, 0.884892, 17.244525], [-0.017616, 2.663926, 18.274258], [-0.018912, -0.037427, 19.249074], [2.032755, 1.773376, 20.102063], [2.031201, -0.977653, 21.04805], [6.171241, 1.853494, 0.966597], [0.014232, 3.665458, 1.812912], [0.013196, 0.961447, 2.785713], [6.168968, 2.74163, 3.815285], [6.169073, -0.023089, 4.416217], [-0.010005, 1.89897, 15.321548], [2.041013, 3.720328, 14.012857], [6.186665, 0.972404, 13.374244], [-0.002649, 2.741637, 12.357287], [-0.001882, 0.029791, 11.396172], [6.159174, 1.842196, 10.508196], [-0.000141, 3.648079, 9.632144], [8.9e-05, 0.952162, 8.663322], [2.053186, 2.729955, 7.639321], [6.15707, -0.036726, 7.03473], [0.007096, 1.761264, 5.728245], [2.035927, 3.647246, 16.636029], [4.087381, 5.462186, 17.26491], [2.026663, 7.253121, 18.29483], [2.032334, 4.545708, 19.244524], [4.086348, 6.363191, 20.102562], [4.085114, 3.608963, 21.034808], [0.012974, 6.43959, 0.958355], [2.066285, 8.252903, 1.817874], [2.06612, 5.549656, 2.780417], [0.011313, 7.329965, 3.810841], [0.01316, 4.567468, 4.41358], [2.012728, 6.439153, 15.344931], [4.101812, 8.326564, 14.050761], [-0.005005, 5.538571, 13.38542], [2.039201, 7.310501, 12.367072], [2.05041, 4.618646, 11.396884], [-0.000776, 6.425972, 10.514097], [2.049017, 8.235838, 9.636645], [2.052016, 5.541744, 8.666353], [4.105356, 7.318317, 7.642514], [0.000171, 4.554768, 7.032057], [2.058929, 6.350096, 5.727524]]}}, {"cell": "Σ5(210) tilt boundary with one In", "site": "in place of one Ag, 0.1 Å from site 2, 11 neighbours at 2.82–3.16 Å and the next at 3.72", "energy_from_the_grain_eV": -0.113, "k_mesh": [4, 4, 2], "energy_eV": -667149.4475086154, "stress_GPa": [[1.1064, 0.0156, -0.0353], [0.0156, 0.9335, -0.0452], [-0.0353, -0.0452, -0.2892]], "total_site_moment_bohr_magnetons": 0.0, "start_made_by": "relaxation in the learned potential PET-OMat", "start_angstrom": {"symbols": ["Ag", "Ag", "Ag", "Ag", "Ag", "Ag", "Ag", "Ag", "Ag", "Ag", "Ag", "Ag", "Ag", "Ag", "Ag", "Ag", "Ag", "Ag", "Ag", "Ag", "Ag", "Ag", "Ag", "Ag", "Ag", "Ag", "Ag", "Ag", "Ag", "Ag", "Ag", "Ag", "Ag", "Ag", "Ag", "Ag", "Ag", "Ag", "Ag", "Ag", "Ag", "Ag", "Ag", "Ag", "Ag", "Ag", "Ag", "Ag", "Ag", "Ag", "Ag", "Ag", "Ag", "Ag", "Ag", "Ag", "Ag", "In", "Ag", "Ag", "Ag", "Ag", "Ag", "Ag", "Ag", "Ag", "Ag", "Ag", "Ag", "Ag", "Ag", "Ag", "Ag", "Ag", "Ag", "Ag", "Ag", "Ag", "Ag", "Ag", "Ag", "Ag", "Ag", "Ag", "Ag", "Ag", "Ag", "Ag"], "cell": [[8.2096, 0.0, 0.0], [0.0, 9.178612, 0.0], [-2.086607, -0.99435, 21.018016]], "positions": [[4.08778, 8.256051, 16.643671], [6.139659, 0.904935, 17.257116], [4.085375, 2.687091, 18.282157], [4.085457, -0.021292, 19.245875], [6.137806, 1.789899, 20.103249], [6.136754, -0.965371, 21.036494], [2.065576, 1.862945, 0.959293], [4.118357, 3.673811, 1.812317], [4.11777, 0.967629, 2.780962], [2.062993, 2.745631, 3.812361], [2.064468, -0.018604, 4.412533], [4.059592, 1.910754, 15.354248], [6.15387, 3.736345, 14.016511], [2.048287, 0.945261, 13.39027], [4.096496, 2.727594, 12.36181], [4.091283, 0.007788, 11.393042], [2.052268, 1.82256, 10.511922], [4.103133, 3.631286, 9.631854], [4.103794, 0.936082, 8.666159], [6.158747, 2.71655, 7.634527], [2.053403, -0.049689, 7.031396], [4.111128, 1.753393, 5.727058], [6.138664, 3.669884, 16.644323], [-0.017131, 5.493027, 17.241716], [6.139517, 7.270132, 18.277131], [6.138565, 4.568158, 19.248919], [-0.019313, 6.378659, 20.099247], [-0.019707, 3.624424, 21.040049], [4.11872, 6.452703, 0.958821], [6.170258, 8.26345, 1.812233], [6.170145, 5.557366, 2.781469], [4.116043, 7.334903, 3.812321], [4.117159, 4.570433, 4.414376], [6.145081, 6.460994, 15.329607], [0.039146, 8.264209, 14.01869], [4.090058, 5.520811, 13.389903], [6.155462, 7.283082, 12.388871], [6.15576, 4.609526, 11.391607], [4.108041, 6.4106, 10.516861], [6.157995, 8.213951, 9.63847], [6.157795, 5.524311, 8.662699], [0.002003, 7.303011, 7.64234], [4.10257, 4.540612, 7.03306], [6.163113, 6.345339, 5.727995], [-0.01875, 8.256836, 16.643531], [2.035315, 0.902037, 17.253111], [-0.016522, 2.687287, 18.281869], [-0.018545, -0.021263, 19.246735], [2.033146, 1.788937, 20.103014], [2.032835, -0.965668, 21.037306], [6.170991, 1.862456, 0.959058], [0.013418, 3.674308, 1.813191], [0.011546, 0.96704, 2.781531], [6.168679, 2.745142, 3.812832], [6.168298, -0.019048, 4.41702], [0.024221, 1.912688, 15.352474], [2.051316, 3.705483, 14.017176], [6.152878, 0.919965, 13.485989], [0.004352, 2.728774, 12.362301], [0.011959, 0.008826, 11.393158], [6.156534, 1.82555, 10.498849], [0.002123, 3.631391, 9.633112], [0.002543, 0.93704, 8.665551], [2.054355, 2.71408, 7.638399], [6.158317, -0.050268, 7.037793], [0.006805, 1.754369, 5.727187], [2.034979, 3.672146, 16.641839], [4.087242, 5.493457, 17.244761], [2.034172, 7.270448, 18.277414], [2.032939, 4.569176, 19.246161], [4.085889, 6.37818, 20.099944], [4.084253, 3.624384, 21.039343], [0.013774, 6.453191, 0.959663], [2.065838, 8.263182, 1.81002], [2.065062, 5.557729, 2.782116], [0.010978, 7.335582, 3.812435], [0.011267, 4.571213, 4.41458], [2.04363, 6.478052, 15.327447], [4.059436, 8.263961, 14.018244], [0.008171, 5.520268, 13.392947], [2.049793, 7.286755, 12.352536], [2.051874, 4.597986, 11.394671], [-0.003622, 6.410027, 10.51815], [2.05205, 8.215481, 9.629368], [2.052866, 5.525851, 8.668499], [4.105941, 7.303592, 7.642631], [0.003333, 4.539502, 7.033012], [2.058602, 6.344927, 5.727365]]}, "relaxed_by_dft_angstrom": {"symbols": ["Ag", "Ag", "Ag", "Ag", "Ag", "Ag", "Ag", "Ag", "Ag", "Ag", "Ag", "Ag", "Ag", "Ag", "Ag", "Ag", "Ag", "Ag", "Ag", "Ag", "Ag", "Ag", "Ag", "Ag", "Ag", "Ag", "Ag", "Ag", "Ag", "Ag", "Ag", "Ag", "Ag", "Ag", "Ag", "Ag", "Ag", "Ag", "Ag", "Ag", "Ag", "Ag", "Ag", "Ag", "Ag", "Ag", "Ag", "Ag", "Ag", "Ag", "Ag", "Ag", "Ag", "Ag", "Ag", "Ag", "Ag", "In", "Ag", "Ag", "Ag", "Ag", "Ag", "Ag", "Ag", "Ag", "Ag", "Ag", "Ag", "Ag", "Ag", "Ag", "Ag", "Ag", "Ag", "Ag", "Ag", "Ag", "Ag", "Ag", "Ag", "Ag", "Ag", "Ag", "Ag", "Ag", "Ag", "Ag"], "cell": [[8.2096, 0.0, 0.0], [0.0, 9.178612, 0.0], [-2.086607, -0.99435, 21.018016]], "positions": [[4.09407, 8.256457, 16.637011], [6.140008, 0.903383, 17.255068], [4.086287, 2.6862, 18.282632], [4.086311, -0.025441, 19.246067], [6.137778, 1.786853, 20.102574], [6.136531, -0.966692, 21.037962], [2.065305, 1.863424, 0.961865], [4.117916, 3.675546, 1.814081], [4.118299, 0.972463, 2.783211], [2.063618, 2.75546, 3.819051], [2.064402, -0.008904, 4.415063], [4.044854, 1.898428, 15.361908], [6.156181, 3.722607, 14.017714], [2.05008, 0.940735, 13.385851], [4.100807, 2.725346, 12.361668], [4.09764, 0.008816, 11.391357], [2.051771, 1.818328, 10.512286], [4.105363, 3.629238, 9.632817], [4.104886, 0.938135, 8.661166], [6.158748, 2.720258, 7.629275], [2.05212, -0.046196, 7.028146], [4.111778, 1.772199, 5.724521], [6.139296, 3.665258, 16.638409], [-0.018263, 5.487543, 17.234439], [6.139266, 7.266423, 18.273628], [6.13758, 4.563781, 19.248209], [-0.019959, 6.374663, 20.098175], [-0.019797, 3.623839, 21.041434], [4.118712, 6.453605, 0.963502], [6.169745, 8.266524, 1.810131], [6.16968, 5.563094, 2.786764], [4.116244, 7.346209, 3.819561], [4.116757, 4.57902, 4.417473], [6.146769, 6.443071, 15.322246], [0.039592, 8.260159, 14.016209], [4.095526, 5.512001, 13.394423], [6.15516, 7.286235, 12.386974], [6.155685, 4.605875, 11.394086], [4.109315, 6.407354, 10.516063], [6.156981, 8.215456, 9.640703], [6.157459, 5.524242, 8.661853], [0.000487, 7.308186, 7.635411], [4.107365, 4.543338, 7.029228], [6.164503, 6.365816, 5.728192], [-0.023652, 8.255341, 16.636302], [2.035535, 0.892347, 17.262678], [-0.018019, 2.686783, 18.282224], [-0.019586, -0.025918, 19.245863], [2.033047, 1.785801, 20.105294], [2.033174, -0.966146, 21.035167], [6.171476, 1.863675, 0.96285], [0.013208, 3.675461, 1.812633], [0.011657, 0.97254, 2.78489], [6.16949, 2.755436, 3.820098], [6.168945, -0.011733, 4.417681], [0.037967, 1.897738, 15.361697], [2.048479, 3.701645, 14.016829], [6.152516, 0.909437, 13.531598], [-0.000441, 2.724015, 12.360681], [0.004952, 0.007786, 11.391038], [6.156033, 1.824327, 10.507024], [-0.000937, 3.629432, 9.631917], [0.000718, 0.937994, 8.662549], [2.053217, 2.719707, 7.628928], [6.15853, -0.046767, 7.031393], [0.006557, 1.773099, 5.724467], [2.035866, 3.669144, 16.639038], [4.089542, 5.488454, 17.233627], [2.034287, 7.265143, 18.269944], [2.033925, 4.566099, 19.248298], [4.086429, 6.375409, 20.098325], [4.084397, 3.624016, 21.042054], [0.013059, 6.452965, 0.962703], [2.066344, 8.266194, 1.808792], [2.06506, 5.561871, 2.785417], [0.012181, 7.346066, 3.818585], [0.011643, 4.57836, 4.416372], [2.041715, 6.46997, 15.320986], [4.060249, 8.258289, 14.016517], [0.003069, 5.513493, 13.391744], [2.050184, 7.283828, 12.352352], [2.051239, 4.59437, 11.391286], [-0.006226, 6.40726, 10.51604], [2.052292, 8.213195, 9.632909], [2.052888, 5.523085, 8.663651], [4.106491, 7.308876, 7.635226], [-0.001004, 4.543422, 7.02849], [2.058873, 6.361442, 5.7253]]}}, {"cell": "Σ5(210) tilt boundary with one In", "site": "interstitial, 10 neighbours at 2.64–3.04 Å and the next at 3.66", "energy_from_the_grain_eV": 0.174, "k_mesh": [4, 4, 2], "energy_eV": -674753.0186899088, "stress_GPa": [[0.1349, 0.0178, -0.0325], [0.0178, -0.2721, 0.0972], [-0.0325, 0.0972, -1.4704]], "total_site_moment_bohr_magnetons": 0.0, "start_made_by": "relaxation in the learned potential PET-OMat", "start_angstrom": {"symbols": ["Ag", "Ag", "Ag", "Ag", "Ag", "Ag", "Ag", "Ag", "Ag", "Ag", "Ag", "Ag", "Ag", "Ag", "Ag", "Ag", "Ag", "Ag", "Ag", "Ag", "Ag", "Ag", "Ag", "Ag", "Ag", "Ag", "Ag", "Ag", "Ag", "Ag", "Ag", "Ag", "Ag", "Ag", "Ag", "Ag", "Ag", "Ag", "Ag", "Ag", "Ag", "Ag", "Ag", "Ag", "Ag", "Ag", "Ag", "Ag", "Ag", "Ag", "Ag", "Ag", "Ag", "Ag", "Ag", "Ag", "Ag", "Ag", "Ag", "Ag", "Ag", "Ag", "Ag", "Ag", "Ag", "Ag", "Ag", "Ag", "Ag", "Ag", "Ag", "Ag", "Ag", "Ag", "Ag", "Ag", "Ag", "Ag", "Ag", "Ag", "Ag", "Ag", "Ag", "Ag", "Ag", "Ag", "Ag", "Ag", "In"], "cell": [[8.2096, 0.0, 0.0], [0.0, 9.178612, 0.0], [-2.086607, -0.99435, 21.018016]], "positions": [[4.081649, 8.013745, 16.649449], [6.147086, 0.680637, 17.328679], [4.080968, 2.512064, 18.337032], [4.079972, -0.198639, 19.261969], [6.124974, 1.634744, 20.136248], [6.135555, -1.085445, 21.08756], [2.060296, 1.746412, 0.984829], [4.122348, 3.568234, 1.843631], [4.111066, 0.882874, 2.8073], [2.058527, 2.671423, 3.811989], [2.057228, -0.093208, 4.422091], [4.085226, 1.540544, 15.493079], [6.557333, 3.831511, 14.043202], [2.062718, 1.098987, 13.393566], [4.093622, 2.930518, 12.483276], [4.093752, 0.214661, 11.411742], [2.087721, 1.987981, 10.497152], [4.094664, 3.818687, 9.672524], [4.093781, 1.114611, 8.645575], [6.147241, 2.893917, 7.622234], [2.036465, 0.147351, 7.013645], [4.101563, 1.802408, 5.723921], [6.199768, 3.441603, 16.713345], [-0.022645, 5.341941, 17.254348], [6.167754, 7.120929, 18.336825], [6.179184, 4.407523, 19.33219], [-0.026661, 6.238903, 20.162322], [-0.024801, 3.483855, 21.115392], [4.105638, 6.343778, 1.015927], [6.164343, 8.172316, 1.870383], [6.156747, 5.468157, 2.797402], [4.109636, 7.261264, 3.834171], [4.11503, 4.492874, 4.440047], [6.173558, 6.530954, 15.236254], [-0.010886, 8.478834, 14.007148], [4.092722, 5.792269, 12.950537], [6.157929, 7.550223, 12.268605], [6.193113, 4.76193, 11.362436], [4.09485, 6.638909, 10.333899], [6.14325, 8.414746, 9.578777], [6.15747, 5.700956, 8.618717], [-0.008098, 7.484097, 7.544849], [4.095766, 4.695889, 7.050362], [6.154578, 6.359417, 5.703521], [-0.021254, 8.079583, 16.621176], [2.017884, 0.682769, 17.329345], [-0.021565, 2.507149, 18.369899], [-0.024339, -0.191687, 19.27756], [2.034408, 1.636525, 20.141822], [2.021554, -1.086079, 21.087337], [6.163108, 1.744048, 0.973078], [-0.005392, 3.563718, 1.82739], [0.004466, 0.885914, 2.809786], [6.157888, 2.66687, 3.811397], [6.161784, -0.089365, 4.437842], [-0.017776, 1.77275, 15.423543], [1.625095, 3.828961, 14.038993], [6.119521, 1.098903, 13.396627], [-0.014783, 2.770328, 12.182844], [-0.01067, 0.151129, 11.351665], [6.100494, 1.986678, 10.494728], [-0.009912, 3.795412, 9.574273], [-0.005812, 1.115155, 8.663085], [2.047312, 2.891399, 7.621591], [6.157855, 0.152252, 7.025684], [-0.002278, 1.814939, 5.726292], [1.967196, 3.445404, 16.710652], [4.079538, 5.355859, 17.638512], [1.994702, 7.122109, 18.338968], [1.979716, 4.408909, 19.331087], [4.080518, 6.266981, 20.235294], [4.07661, 3.504185, 21.065651], [0.013285, 6.340618, 1.019532], [2.058104, 8.163777, 1.846964], [2.06385, 5.467167, 2.816747], [0.002225, 7.261301, 3.831816], [-0.001192, 4.491173, 4.403949], [1.999999, 6.52633, 15.239624], [4.09027, 8.362005, 14.004487], [-0.013082, 5.843451, 13.183912], [2.028641, 7.549561, 12.265596], [1.993745, 4.761743, 11.362587], [-0.009651, 6.603461, 10.394643], [2.047346, 8.415882, 9.573755], [2.03534, 5.700806, 8.619928], [4.09901, 7.488735, 7.514363], [-0.006715, 4.70453, 7.001741], [2.050941, 6.361885, 5.706743], [4.088975, 4.336591, 15.158026]]}, "relaxed_by_dft_angstrom": {"symbols": ["Ag", "Ag", "Ag", "Ag", "Ag", "Ag", "Ag", "Ag", "Ag", "Ag", "Ag", "Ag", "Ag", "Ag", "Ag", "Ag", "Ag", "Ag", "Ag", "Ag", "Ag", "Ag", "Ag", "Ag", "Ag", "Ag", "Ag", "Ag", "Ag", "Ag", "Ag", "Ag", "Ag", "Ag", "Ag", "Ag", "Ag", "Ag", "Ag", "Ag", "Ag", "Ag", "Ag", "Ag", "Ag", "Ag", "Ag", "Ag", "Ag", "Ag", "Ag", "Ag", "Ag", "Ag", "Ag", "Ag", "Ag", "Ag", "Ag", "Ag", "Ag", "Ag", "Ag", "Ag", "Ag", "Ag", "Ag", "Ag", "Ag", "Ag", "Ag", "Ag", "Ag", "Ag", "Ag", "Ag", "Ag", "Ag", "Ag", "Ag", "Ag", "Ag", "Ag", "Ag", "Ag", "Ag", "Ag", "Ag", "In"], "cell": [[8.2096, 0.0, 0.0], [0.0, 9.178612, 0.0], [-2.086607, -0.99435, 21.018016]], "positions": [[4.082449, 8.014027, 16.648488], [6.140033, 0.682612, 17.324014], [4.080608, 2.511472, 18.337314], [4.079032, -0.198606, 19.265284], [6.123527, 1.632989, 20.14086], [6.133184, -1.090838, 21.089643], [2.060855, 1.743976, 0.987797], [4.121434, 3.56673, 1.842689], [4.111363, 0.881541, 2.814136], [2.059405, 2.674493, 3.813991], [2.058333, -0.092786, 4.429426], [4.085579, 1.522931, 15.484769], [6.562779, 3.830213, 14.044998], [2.070818, 1.094515, 13.396409], [4.093702, 2.926664, 12.474323], [4.093596, 0.211482, 11.409353], [2.087664, 1.984808, 10.489482], [4.095148, 3.81524, 9.6645], [4.094038, 1.119264, 8.643049], [6.144668, 2.906105, 7.606082], [2.035801, 0.159922, 7.015207], [4.101827, 1.819075, 5.726696], [6.199188, 3.441759, 16.710577], [-0.024711, 5.342977, 17.251608], [6.165212, 7.120986, 18.335576], [6.172883, 4.405668, 19.32667], [-0.025705, 6.237008, 20.160229], [-0.024836, 3.48501, 21.113003], [4.105479, 6.340361, 1.018731], [6.163306, 8.167904, 1.869956], [6.157685, 5.4677, 2.806553], [4.110092, 7.263632, 3.842727], [4.1137, 4.489868, 4.442867], [6.179916, 6.524554, 15.244005], [-0.010782, 8.47814, 14.010709], [4.096046, 5.784753, 12.957186], [6.155856, 7.547831, 12.27118], [6.188766, 4.756219, 11.360781], [4.095145, 6.631142, 10.335071], [6.139832, 8.411374, 9.577959], [6.157248, 5.706297, 8.617816], [-0.008611, 7.496699, 7.534179], [4.096869, 4.711645, 7.045321], [6.156205, 6.376277, 5.70414], [-0.022921, 8.088356, 16.624523], [2.023667, 0.684406, 17.319704], [-0.022291, 2.503924, 18.3695], [-0.024501, -0.190549, 19.281567], [2.036857, 1.635295, 20.142642], [2.023123, -1.090105, 21.089103], [6.163178, 1.740229, 0.978174], [-0.003418, 3.562435, 1.832199], [0.005676, 0.882088, 2.815765], [6.159022, 2.670735, 3.816285], [6.161399, -0.089383, 4.44135], [-0.018304, 1.76041, 15.420286], [1.617073, 3.828221, 14.044526], [6.114288, 1.094564, 13.399525], [-0.013877, 2.762898, 12.184564], [-0.009756, 0.14655, 11.347928], [6.099953, 1.983587, 10.490035], [-0.010144, 3.794778, 9.578169], [-0.007446, 1.120761, 8.66062], [2.047736, 2.905748, 7.604119], [6.157031, 0.162834, 7.023628], [-0.001382, 1.826791, 5.725853], [1.9673, 3.447098, 16.710266], [4.080024, 5.357757, 17.622333], [1.995496, 7.122287, 18.33461], [1.98576, 4.407745, 19.326249], [4.07882, 6.261792, 20.230306], [4.076652, 3.502192, 21.072272], [0.012835, 6.337607, 1.021264], [2.058795, 8.160996, 1.848358], [2.064331, 5.468268, 2.823406], [0.002865, 7.264676, 3.838657], [0.001909, 4.490886, 4.415253], [1.991644, 6.521407, 15.249703], [4.092415, 8.349505, 14.009567], [-0.012706, 5.840484, 13.181091], [2.032083, 7.546061, 12.27049], [2.000138, 4.756219, 11.363512], [-0.009635, 6.600707, 10.394401], [2.050393, 8.412133, 9.575202], [2.034751, 5.705347, 8.618246], [4.097774, 7.502889, 7.506305], [-0.009451, 4.717837, 7.006211], [2.049412, 6.374325, 5.705484], [4.087763, 4.318773, 15.15008]]}}, {"cell": "clean Σ9(221) tilt boundary", "dft_version": "0.2.0", "k_mesh": [4, 4, 2], "energy_eV": -729973.9654584253, "stress_GPa": [[0.9094, 0.0, -0.0], [0.0, -0.1898, 0.0012], [-0.0, 0.0012, -0.1653]], "total_site_moment_bohr_magnetons": 0.0, "start_made_by": "relaxation in the learned potential PET-OMat", "start_angstrom": {"symbols": ["Ag", "Ag", "Ag", "Ag", "Ag", "Ag", "Ag", "Ag", "Ag", "Ag", "Ag", "Ag", "Ag", "Ag", "Ag", "Ag", "Ag", "Ag", "Ag", "Ag", "Ag", "Ag", "Ag", "Ag", "Ag", "Ag", "Ag", "Ag", "Ag", "Ag", "Ag", "Ag", "Ag", "Ag", "Ag", "Ag", "Ag", "Ag", "Ag", "Ag", "Ag", "Ag", "Ag", "Ag", "Ag", "Ag", "Ag", "Ag", "Ag", "Ag", "Ag", "Ag", "Ag", "Ag", "Ag", "Ag", "Ag", "Ag", "Ag", "Ag", "Ag", "Ag", "Ag", "Ag", "Ag", "Ag", "Ag", "Ag", "Ag", "Ag", "Ag", "Ag", "Ag", "Ag", "Ag", "Ag", "Ag", "Ag", "Ag", "Ag", "Ag", "Ag", "Ag", "Ag", "Ag", "Ag", "Ag", "Ag", "Ag", "Ag", "Ag", "Ag", "Ag", "Ag", "Ag", "Ag"], "cell": [[8.707596, 0.0, -0.0], [-0.0, 8.707596, -0.0], [0.0, -0.87076, 22.539511]], "positions": [[0.721107, 5.164327, 16.982692], [2.172373, 0.85327, 18.207372], [0.721107, 3.188183, 18.85959], [2.172373, 5.669962, 19.395938], [0.721107, -0.659623, 20.12996], [2.172373, 1.745143, 20.911504], [0.721107, 4.210205, 21.51801], [2.172373, 6.636723, 22.15543], [0.721107, 1.18628, 0.41057], [2.172373, 3.612797, 1.04799], [0.721107, 6.07786, 1.654497], [2.172373, 8.482626, 2.43604], [0.721107, 2.153041, 3.170062], [2.172373, 4.634819, 3.706411], [0.721107, 6.969732, 4.358628], [2.172373, 2.658675, 5.583309], [2.172373, 7.520952, 16.382705], [0.721107, 1.277627, 15.784224], [2.172373, 3.648886, 15.05628], [0.721107, 6.07953, 14.312937], [2.172373, -0.187838, 13.683051], [0.721107, 2.218915, 13.018023], [2.172373, 4.634779, 12.289835], [0.721107, 7.057175, 11.613167], [2.172373, 0.765828, 10.952833], [0.721107, 3.188224, 10.276165], [2.172373, 5.604088, 9.547977], [0.721107, 8.010841, 8.882949], [2.172373, 1.743473, 8.253064], [0.721107, 4.174116, 7.50972], [2.172373, 6.545376, 6.781776], [0.721107, 0.302051, 6.183296], [3.623639, 5.164327, 16.982692], [5.074905, 0.85327, 18.207372], [3.623639, 3.188183, 18.85959], [5.074905, 5.669962, 19.395938], [3.623639, -0.659623, 20.12996], [5.074905, 1.745143, 20.911504], [3.623639, 4.210205, 21.51801], [5.074905, 6.636723, 22.15543], [3.623639, 1.18628, 0.41057], [5.074905, 3.612797, 1.04799], [3.623639, 6.07786, 1.654497], [5.074905, 8.482626, 2.43604], [3.623639, 2.153041, 3.170062], [5.074905, 4.634819, 3.706411], [3.623639, 6.969732, 4.358628], [5.074905, 2.658675, 5.583309], [5.074905, 7.520952, 16.382705], [3.623639, 1.277627, 15.784224], [5.074905, 3.648886, 15.05628], [3.623639, 6.07953, 14.312937], [5.074905, -0.187838, 13.683051], [3.623639, 2.218915, 13.018023], [5.074905, 4.634779, 12.289835], [3.623639, 7.057175, 11.613167], [5.074905, 0.765828, 10.952833], [3.623639, 3.188224, 10.276165], [5.074905, 5.604088, 9.547977], [3.623639, 8.010841, 8.882949], [5.074905, 1.743473, 8.253064], [3.623639, 4.174116, 7.50972], [5.074905, 6.545376, 6.781776], [3.623639, 0.302051, 6.183296], [6.526171, 5.164327, 16.982692], [7.977437, 0.85327, 18.207372], [6.526171, 3.188183, 18.85959], [7.977437, 5.669962, 19.395938], [6.526171, -0.659623, 20.12996], [7.977437, 1.745143, 20.911504], [6.526171, 4.210205, 21.51801], [7.977437, 6.636723, 22.15543], [6.526171, 1.18628, 0.41057], [7.977437, 3.612797, 1.04799], [6.526171, 6.07786, 1.654497], [7.977437, 8.482626, 2.43604], [6.526171, 2.153041, 3.170062], [7.977437, 4.634819, 3.706411], [6.526171, 6.969732, 4.358628], [7.977437, 2.658675, 5.583309], [7.977437, 7.520952, 16.382705], [6.526171, 1.277627, 15.784224], [7.977437, 3.648886, 15.05628], [6.526171, 6.07953, 14.312937], [7.977437, -0.187838, 13.683051], [6.526171, 2.218915, 13.018023], [7.977437, 4.634779, 12.289835], [6.526171, 7.057175, 11.613167], [7.977437, 0.765828, 10.952833], [6.526171, 3.188224, 10.276165], [7.977437, 5.604088, 9.547977], [6.526171, 8.010841, 8.882949], [7.977437, 1.743473, 8.253064], [6.526171, 4.174116, 7.50972], [7.977437, 6.545376, 6.781776], [6.526171, 0.302051, 6.183296]]}, "relaxed_by_dft_angstrom": {"symbols": ["Ag", "Ag", "Ag", "Ag", "Ag", "Ag", "Ag", "Ag", "Ag", "Ag", "Ag", "Ag", "Ag", "Ag", "Ag", "Ag", "Ag", "Ag", "Ag", "Ag", "Ag", "Ag", "Ag", "Ag", "Ag", "Ag", "Ag", "Ag", "Ag", "Ag", "Ag", "Ag", "Ag", "Ag", "Ag", "Ag", "Ag", "Ag", "Ag", "Ag", "Ag", "Ag", "Ag", "Ag", "Ag", "Ag", "Ag", "Ag", "Ag", "Ag", "Ag", "Ag", "Ag", "Ag", "Ag", "Ag", "Ag", "Ag", "Ag", "Ag", "Ag", "Ag", "Ag", "Ag", "Ag", "Ag", "Ag", "Ag", "Ag", "Ag", "Ag", "Ag", "Ag", "Ag", "Ag", "Ag", "Ag", "Ag", "Ag", "Ag", "Ag", "Ag", "Ag", "Ag", "Ag", "Ag", "Ag", "Ag", "Ag", "Ag", "Ag", "Ag", "Ag", "Ag", "Ag", "Ag"], "cell": [[8.707596, 0.0, 0.0], [0.0, 8.707596, 0.0], [0.0, -0.87076, 22.539511]], "positions": [[0.721107, 5.164327, 16.982692], [2.172373, 0.85327, 18.207372], [0.721107, 3.188183, 18.85959], [2.172373, 5.669962, 19.395938], [0.721107, -0.659623, 20.12996], [2.172373, 1.745143, 20.911504], [0.721107, 4.210205, 21.51801], [2.172373, 6.636723, 22.15543], [0.721107, 1.18628, 0.41057], [2.172373, 3.612797, 1.04799], [0.721107, 6.07786, 1.654497], [2.172373, 8.482626, 2.43604], [0.721107, 2.153041, 3.170062], [2.172373, 4.634819, 3.706411], [0.721107, 6.969732, 4.358628], [2.172373, 2.658675, 5.583309], [2.172373, 7.520952, 16.382705], [0.721107, 1.277627, 15.784224], [2.172373, 3.648886, 15.05628], [0.721107, 6.07953, 14.312937], [2.172373, -0.187838, 13.683051], [0.721107, 2.218915, 13.018023], [2.172373, 4.634779, 12.289835], [0.721107, 7.057175, 11.613167], [2.172373, 0.765828, 10.952833], [0.721107, 3.188224, 10.276165], [2.172373, 5.604088, 9.547977], [0.721107, 8.010841, 8.882949], [2.172373, 1.743473, 8.253064], [0.721107, 4.174116, 7.50972], [2.172373, 6.545376, 6.781776], [0.721107, 0.302051, 6.183296], [3.623639, 5.164327, 16.982692], [5.074905, 0.85327, 18.207372], [3.623639, 3.188183, 18.85959], [5.074905, 5.669962, 19.395938], [3.623639, -0.659623, 20.12996], [5.074905, 1.745143, 20.911504], [3.623639, 4.210205, 21.51801], [5.074905, 6.636723, 22.15543], [3.623639, 1.18628, 0.41057], [5.074905, 3.612797, 1.04799], [3.623639, 6.07786, 1.654497], [5.074905, 8.482626, 2.43604], [3.623639, 2.153041, 3.170062], [5.074905, 4.634819, 3.706411], [3.623639, 6.969732, 4.358628], [5.074905, 2.658675, 5.583309], [5.074905, 7.520952, 16.382705], [3.623639, 1.277627, 15.784224], [5.074905, 3.648886, 15.05628], [3.623639, 6.07953, 14.312937], [5.074905, -0.187838, 13.683051], [3.623639, 2.218915, 13.018023], [5.074905, 4.634779, 12.289835], [3.623639, 7.057175, 11.613167], [5.074905, 0.765828, 10.952833], [3.623639, 3.188224, 10.276165], [5.074905, 5.604088, 9.547977], [3.623639, 8.010841, 8.882949], [5.074905, 1.743473, 8.253064], [3.623639, 4.174116, 7.50972], [5.074905, 6.545376, 6.781776], [3.623639, 0.302051, 6.183296], [6.526171, 5.164327, 16.982692], [7.977437, 0.85327, 18.207372], [6.526171, 3.188183, 18.85959], [7.977437, 5.669962, 19.395938], [6.526171, -0.659623, 20.12996], [7.977437, 1.745143, 20.911504], [6.526171, 4.210205, 21.51801], [7.977437, 6.636723, 22.15543], [6.526171, 1.18628, 0.41057], [7.977437, 3.612797, 1.04799], [6.526171, 6.07786, 1.654497], [7.977437, 8.482626, 2.43604], [6.526171, 2.153041, 3.170062], [7.977437, 4.634819, 3.706411], [6.526171, 6.969732, 4.358628], [7.977437, 2.658675, 5.583309], [7.977437, 7.520952, 16.382705], [6.526171, 1.277627, 15.784224], [7.977437, 3.648886, 15.05628], [6.526171, 6.07953, 14.312937], [7.977437, -0.187838, 13.683051], [6.526171, 2.218915, 13.018023], [7.977437, 4.634779, 12.289835], [6.526171, 7.057175, 11.613167], [7.977437, 0.765828, 10.952833], [6.526171, 3.188224, 10.276165], [7.977437, 5.604088, 9.547977], [6.526171, 8.010841, 8.882949], [7.977437, 1.743473, 8.253064], [6.526171, 4.174116, 7.50972], [7.977437, 6.545376, 6.781776], [6.526171, 0.302051, 6.183296]]}}, {"cell": "Σ9(221) tilt boundary with one In", "site": "in place of one Ag, 0.0 Å from site 1, with like sites only 2.90 Å apart, 10 neighbours at 2.76–2.93 Å and the next at 3.98", "energy_from_the_grain_eV": 0.027, "k_mesh": [4, 4, 2], "energy_eV": -727982.035417086, "stress_GPa": [[0.6811, -0.0, -0.0], [-0.0, -0.4686, 0.0249], [-0.0, 0.0249, -0.416]], "total_site_moment_bohr_magnetons": 0.0, "start_made_by": "relaxation in the learned potential PET-OMat", "start_angstrom": {"symbols": ["Ag", "Ag", "Ag", "Ag", "Ag", "Ag", "Ag", "Ag", "Ag", "Ag", "Ag", "Ag", "Ag", "Ag", "Ag", "Ag", "Ag", "Ag", "Ag", "Ag", "Ag", "Ag", "Ag", "Ag", "Ag", "Ag", "Ag", "Ag", "Ag", "Ag", "Ag", "Ag", "Ag", "Ag", "Ag", "Ag", "Ag", "Ag", "Ag", "Ag", "Ag", "Ag", "Ag", "Ag", "Ag", "Ag", "Ag", "Ag", "Ag", "Ag", "Ag", "Ag", "Ag", "Ag", "Ag", "Ag", "Ag", "Ag", "Ag", "Ag", "Ag", "Ag", "Ag", "Ag", "Ag", "Ag", "Ag", "Ag", "Ag", "Ag", "Ag", "Ag", "Ag", "Ag", "Ag", "Ag", "Ag", "Ag", "In", "Ag", "Ag", "Ag", "Ag", "Ag", "Ag", "Ag", "Ag", "Ag", "Ag", "Ag", "Ag", "Ag", "Ag", "Ag", "Ag", "Ag"], "cell": [[8.707596, 0.0, 0.0], [0.0, 8.707596, 0.0], [0.0, -0.87076, 22.539511]], "positions": [[0.722597, 5.168981, 16.985535], [2.173317, 0.863364, 18.20593], [0.722222, 3.194407, 18.86056], [2.173317, 5.671777, 19.397072], [0.72218, -0.657391, 20.120949], [2.173317, 1.748114, 20.906538], [0.722098, 4.207272, 21.51897], [2.173317, 6.638686, 22.14768], [0.724372, 1.188004, 0.398535], [2.173317, 3.605674, 1.048037], [0.72779, 6.073206, 1.646256], [2.173317, 8.483073, 2.421862], [0.724588, 2.141745, 3.17841], [2.173317, 4.623969, 3.698502], [0.745383, 6.970332, 4.360433], [2.173317, 2.672333, 5.591852], [2.173317, 7.525147, 16.391116], [0.722855, 1.282056, 15.786659], [2.173317, 3.655545, 15.062773], [0.722255, 6.08584, 14.320384], [2.173317, -0.181788, 13.690959], [0.723003, 2.227023, 13.027861], [2.173317, 4.643795, 12.298596], [0.721914, 7.065519, 11.623359], [2.173317, 0.775067, 10.962718], [0.723336, 3.19752, 10.288512], [2.173317, 5.61515, 9.558999], [0.72201, 8.024684, 8.897757], [2.173317, 1.755069, 8.261698], [0.722739, 4.181129, 7.522623], [2.173317, 6.553222, 6.801036], [0.72921, 0.311236, 6.18716], [3.624038, 5.168981, 16.985535], [5.074989, 0.863195, 18.204531], [3.624413, 3.194407, 18.86056], [5.075488, 5.671116, 19.395465], [3.624454, -0.657391, 20.120949], [5.074858, 1.745912, 20.904394], [3.624536, 4.207272, 21.51897], [5.074441, 6.635388, 22.143419], [3.622262, 1.188004, 0.398535], [5.074623, 3.598811, 1.046127], [3.618844, 6.073206, 1.646256], [5.067519, 8.491544, 2.40686], [3.622046, 2.141745, 3.17841], [5.065615, 4.615723, 3.700662], [3.601251, 6.970332, 4.360433], [5.07435, 2.665035, 5.597155], [5.075537, 7.524698, 16.390694], [3.623779, 1.282056, 15.786659], [5.075568, 3.654166, 15.063915], [3.624379, 6.08584, 14.320384], [5.07527, -0.182142, 13.693916], [3.623631, 2.227023, 13.027861], [5.075493, 4.641753, 12.300388], [3.624721, 7.065519, 11.623359], [5.074337, 0.776729, 10.971112], [3.623299, 3.19752, 10.288512], [5.075102, 5.610689, 9.563324], [3.624625, 8.024684, 8.897757], [5.071255, 1.754485, 8.272528], [3.623895, 4.181129, 7.522623], [5.062407, 6.554108, 6.818373], [3.617424, 0.311236, 6.18716], [6.527115, 5.169402, 16.986077], [7.979242, 0.863195, 18.204531], [6.527115, 3.192647, 18.85776], [7.978743, 5.671116, 19.395465], [6.527115, -0.658464, 20.116856], [7.979372, 1.745912, 20.904394], [6.527115, 4.204412, 21.512776], [7.979789, 6.635388, 22.143419], [6.527115, 1.187415, 0.389599], [7.979607, 3.598811, 1.046127], [6.527115, 6.062254, 1.630742], [7.986711, 8.491544, 2.40686], [6.527115, 2.140614, 3.178068], [7.988615, 4.615723, 3.700662], [6.527115, 6.990355, 4.375532], [7.97988, 2.665035, 5.597155], [7.978693, 7.524698, 16.390694], [6.527115, 1.281358, 15.787495], [7.978663, 3.654166, 15.063915], [6.527115, 6.085231, 14.322833], [7.97896, -0.182142, 13.693916], [6.527115, 2.226241, 13.03038], [7.978737, 4.641753, 12.300388], [6.527115, 7.06301, 11.631237], [7.979893, 0.776729, 10.971112], [6.527115, 3.196026, 10.290997], [7.979128, 5.610689, 9.563324], [6.527115, 8.021682, 8.922048], [7.982975, 1.754485, 8.272528], [6.527115, 4.178492, 7.524633], [7.991823, 6.554108, 6.818373], [6.527115, 0.323758, 6.240746]]}, "relaxed_by_dft_angstrom": {"symbols": ["Ag", "Ag", "Ag", "Ag", "Ag", "Ag", "Ag", "Ag", "Ag", "Ag", "Ag", "Ag", "Ag", "Ag", "Ag", "Ag", "Ag", "Ag", "Ag", "Ag", "Ag", "Ag", "Ag", "Ag", "Ag", "Ag", "Ag", "Ag", "Ag", "Ag", "Ag", "Ag", "Ag", "Ag", "Ag", "Ag", "Ag", "Ag", "Ag", "Ag", "Ag", "Ag", "Ag", "Ag", "Ag", "Ag", "Ag", "Ag", "Ag", "Ag", "Ag", "Ag", "Ag", "Ag", "Ag", "Ag", "Ag", "Ag", "Ag", "Ag", "Ag", "Ag", "Ag", "Ag", "Ag", "Ag", "Ag", "Ag", "Ag", "Ag", "Ag", "Ag", "Ag", "Ag", "Ag", "Ag", "Ag", "Ag", "In", "Ag", "Ag", "Ag", "Ag", "Ag", "Ag", "Ag", "Ag", "Ag", "Ag", "Ag", "Ag", "Ag", "Ag", "Ag", "Ag", "Ag"], "cell": [[8.707596, 0.0, 0.0], [0.0, 8.707596, 0.0], [0.0, -0.87076, 22.539511]], "positions": [[0.722597, 5.168981, 16.985535], [2.173317, 0.863364, 18.20593], [0.722222, 3.194407, 18.86056], [2.173317, 5.671777, 19.397072], [0.72218, -0.657391, 20.120949], [2.173317, 1.748114, 20.906538], [0.722098, 4.207272, 21.51897], [2.173317, 6.638686, 22.14768], [0.724372, 1.188004, 0.398535], [2.173317, 3.605674, 1.048037], [0.72779, 6.073206, 1.646256], [2.173317, 8.483073, 2.421862], [0.724588, 2.141745, 3.17841], [2.173317, 4.623969, 3.698502], [0.745383, 6.970332, 4.360433], [2.173317, 2.672333, 5.591852], [2.173317, 7.525147, 16.391116], [0.722855, 1.282056, 15.786659], [2.173317, 3.655545, 15.062773], [0.722255, 6.08584, 14.320384], [2.173317, -0.181788, 13.690959], [0.723003, 2.227023, 13.027861], [2.173317, 4.643795, 12.298596], [0.721914, 7.065519, 11.623359], [2.173317, 0.775067, 10.962718], [0.723336, 3.19752, 10.288512], [2.173317, 5.61515, 9.558999], [0.72201, 8.024684, 8.897757], [2.173317, 1.755069, 8.261698], [0.722739, 4.181129, 7.522623], [2.173317, 6.553222, 6.801036], [0.72921, 0.311236, 6.18716], [3.624038, 5.168981, 16.985535], [5.074989, 0.863195, 18.204531], [3.624413, 3.194407, 18.86056], [5.075488, 5.671116, 19.395465], [3.624454, -0.657391, 20.120949], [5.074858, 1.745912, 20.904394], [3.624536, 4.207272, 21.51897], [5.074441, 6.635388, 22.143419], [3.622262, 1.188004, 0.398535], [5.074623, 3.598811, 1.046127], [3.618844, 6.073206, 1.646256], [5.067519, 8.491544, 2.40686], [3.622046, 2.141745, 3.17841], [5.065615, 4.615723, 3.700662], [3.601251, 6.970332, 4.360433], [5.07435, 2.665035, 5.597155], [5.075537, 7.524698, 16.390694], [3.623779, 1.282056, 15.786659], [5.075568, 3.654166, 15.063915], [3.624379, 6.08584, 14.320384], [5.07527, -0.182142, 13.693916], [3.623631, 2.227023, 13.027861], [5.075493, 4.641753, 12.300388], [3.624721, 7.065519, 11.623359], [5.074337, 0.776729, 10.971112], [3.623299, 3.19752, 10.288512], [5.075102, 5.610689, 9.563324], [3.624625, 8.024684, 8.897757], [5.071255, 1.754485, 8.272528], [3.623895, 4.181129, 7.522623], [5.062407, 6.554108, 6.818373], [3.617424, 0.311236, 6.18716], [6.527115, 5.169402, 16.986077], [7.979242, 0.863195, 18.204531], [6.527115, 3.192647, 18.85776], [7.978743, 5.671116, 19.395465], [6.527115, -0.658464, 20.116856], [7.979372, 1.745912, 20.904394], [6.527115, 4.204412, 21.512776], [7.979789, 6.635388, 22.143419], [6.527115, 1.187415, 0.389599], [7.979607, 3.598811, 1.046127], [6.527115, 6.062254, 1.630742], [7.986711, 8.491544, 2.40686], [6.527115, 2.140614, 3.178068], [7.988615, 4.615723, 3.700662], [6.527115, 6.990355, 4.375532], [7.97988, 2.665035, 5.597155], [7.978693, 7.524698, 16.390694], [6.527115, 1.281358, 15.787495], [7.978663, 3.654166, 15.063915], [6.527115, 6.085231, 14.322833], [7.97896, -0.182142, 13.693916], [6.527115, 2.226241, 13.03038], [7.978737, 4.641753, 12.300388], [6.527115, 7.06301, 11.631237], [7.979893, 0.776729, 10.971112], [6.527115, 3.196026, 10.290997], [7.979128, 5.610689, 9.563324], [6.527115, 8.021682, 8.922048], [7.982975, 1.754485, 8.272528], [6.527115, 4.178492, 7.524633], [7.991823, 6.554108, 6.818373], [6.527115, 0.323758, 6.240746]]}}, {"cell": "Σ9(221) tilt boundary with one In", "site": "in place of one Ag, 0.1 Å from site 4, with like sites only 2.90 Å apart, 11 neighbours at 2.86–3.03 Å and the next at 3.55", "energy_from_the_grain_eV": 0.028, "k_mesh": [4, 4, 2], "energy_eV": -727982.0371411429, "stress_GPa": [[0.6806, -0.0, -0.0], [-0.0, -0.4544, 0.0737], [-0.0, 0.0737, -0.2269]], "total_site_moment_bohr_magnetons": 0.0, "start_made_by": "relaxation in the learned potential PET-OMat", "start_angstrom": {"symbols": ["Ag", "Ag", "Ag", "Ag", "Ag", "Ag", "Ag", "Ag", "Ag", "Ag", "Ag", "Ag", "Ag", "Ag", "Ag", "Ag", "Ag", "In", "Ag", "Ag", "Ag", "Ag", "Ag", "Ag", "Ag", "Ag", "Ag", "Ag", "Ag", "Ag", "Ag", "Ag", "Ag", "Ag", "Ag", "Ag", "Ag", "Ag", "Ag", "Ag", "Ag", "Ag", "Ag", "Ag", "Ag", "Ag", "Ag", "Ag", "Ag", "Ag", "Ag", "Ag", "Ag", "Ag", "Ag", "Ag", "Ag", "Ag", "Ag", "Ag", "Ag", "Ag", "Ag", "Ag", "Ag", "Ag", "Ag", "Ag", "Ag", "Ag", "Ag", "Ag", "Ag", "Ag", "Ag", "Ag", "Ag", "Ag", "Ag", "Ag", "Ag", "Ag", "Ag", "Ag", "Ag", "Ag", "Ag", "Ag", "Ag", "Ag", "Ag", "Ag", "Ag", "Ag", "Ag", "Ag"], "cell": [[8.707596, 0.0, 0.0], [0.0, 8.707596, 0.0], [0.0, -0.87076, 22.539511]], "positions": [[0.722051, 5.165413, 16.990298], [2.188516, 0.843719, 18.242058], [0.722051, 3.193381, 18.880941], [2.174826, 5.679701, 19.397459], [0.722051, -0.662793, 20.152597], [2.173319, 1.746252, 20.928918], [0.722051, 4.216001, 21.527092], [2.173707, 6.634996, 22.169596], [0.722051, 1.186201, 0.425161], [2.17296, 3.61425, 1.058172], [0.722051, 6.07871, 1.66407], [2.173863, 8.483009, 2.445841], [0.722051, 2.151865, 3.179864], [2.173039, 4.635741, 3.713264], [0.722051, 6.970764, 4.363131], [2.173584, 2.663687, 5.588227], [2.18937, 7.506464, 16.397534], [0.722051, 1.325545, 15.822055], [2.18358, 3.681616, 15.040058], [0.722051, 6.092729, 14.311554], [2.180671, -0.192036, 13.668994], [0.722051, 2.230092, 12.995324], [2.174319, 4.649085, 12.282586], [0.722051, 7.064407, 11.60185], [2.174964, 0.771622, 10.944184], [0.722051, 3.197129, 10.2709], [2.173933, 5.611548, 9.544149], [0.722051, 8.016733, 8.87627], [2.173581, 1.748474, 8.251283], [0.722051, 4.180109, 7.509682], [2.173483, 6.549615, 6.782386], [0.722051, 0.307173, 6.179164], [3.631164, 5.157142, 16.98941], [5.075849, 0.849838, 18.226895], [3.626465, 3.191852, 18.876045], [5.075849, 5.672307, 19.405152], [3.627394, -0.66326, 20.152236], [5.075849, 1.745395, 20.923437], [3.623669, 4.213129, 21.527219], [5.075849, 6.633486, 22.171517], [3.625382, 1.186636, 0.423455], [5.075849, 3.614582, 1.056508], [3.624346, 6.077209, 1.66423], [5.075849, 8.48312, 2.446054], [3.624741, 2.15245, 3.179548], [5.075849, 4.635053, 3.712618], [3.625294, 6.969154, 4.364541], [5.075849, 2.664335, 5.58953], [5.075849, 7.52249, 16.393769], [3.641079, 1.2878, 15.792478], [5.075849, 3.659788, 15.046348], [3.628616, 6.088223, 14.314483], [5.075849, -0.182466, 13.684761], [3.63098, 2.225851, 13.008301], [5.075849, 4.644754, 12.288461], [3.627351, 7.062909, 11.60895], [5.075849, 0.768023, 10.949974], [3.625126, 3.194797, 10.275177], [5.075849, 5.608664, 9.547182], [3.624815, 8.016278, 8.880028], [5.075849, 1.747546, 8.254099], [3.624444, 4.179119, 7.511262], [5.075849, 6.550232, 6.785401], [3.624807, 0.306757, 6.180494], [6.520534, 5.157142, 16.98941], [7.963182, 0.843719, 18.242058], [6.525233, 3.191852, 18.876045], [7.976872, 5.679701, 19.397459], [6.524305, -0.66326, 20.152236], [7.978379, 1.746252, 20.928918], [6.528029, 4.213129, 21.527219], [7.977991, 6.634996, 22.169596], [6.526316, 1.186636, 0.423455], [7.978738, 3.61425, 1.058172], [6.527352, 6.077209, 1.66423], [7.977835, 8.483009, 2.445841], [6.526957, 2.15245, 3.179548], [7.978659, 4.635741, 3.713264], [6.526404, 6.969154, 4.364541], [7.978114, 2.663687, 5.588227], [7.962329, 7.506464, 16.397534], [6.510619, 1.2878, 15.792478], [7.968118, 3.681616, 15.040058], [6.523082, 6.088223, 14.314483], [7.971028, -0.192036, 13.668994], [6.520718, 2.225851, 13.008301], [7.977379, 4.649085, 12.282586], [6.524347, 7.062909, 11.60895], [7.976734, 0.771622, 10.944184], [6.526573, 3.194797, 10.275177], [7.977765, 5.611548, 9.544149], [6.526883, 8.016278, 8.880028], [7.978117, 1.748474, 8.251283], [6.527255, 4.179119, 7.511262], [7.978216, 6.549615, 6.782386], [6.526891, 0.306757, 6.180494]]}, "relaxed_by_dft_angstrom": {"symbols": ["Ag", "Ag", "Ag", "Ag", "Ag", "Ag", "Ag", "Ag", "Ag", "Ag", "Ag", "Ag", "Ag", "Ag", "Ag", "Ag", "Ag", "In", "Ag", "Ag", "Ag", "Ag", "Ag", "Ag", "Ag", "Ag", "Ag", "Ag", "Ag", "Ag", "Ag", "Ag", "Ag", "Ag", "Ag", "Ag", "Ag", "Ag", "Ag", "Ag", "Ag", "Ag", "Ag", "Ag", "Ag", "Ag", "Ag", "Ag", "Ag", "Ag", "Ag", "Ag", "Ag", "Ag", "Ag", "Ag", "Ag", "Ag", "Ag", "Ag", "Ag", "Ag", "Ag", "Ag", "Ag", "Ag", "Ag", "Ag", "Ag", "Ag", "Ag", "Ag", "Ag", "Ag", "Ag", "Ag", "Ag", "Ag", "Ag", "Ag", "Ag", "Ag", "Ag", "Ag", "Ag", "Ag", "Ag", "Ag", "Ag", "Ag", "Ag", "Ag", "Ag", "Ag", "Ag", "Ag"], "cell": [[8.707596, 0.0, 0.0], [0.0, 8.707596, 0.0], [0.0, -0.87076, 22.539511]], "positions": [[0.722051, 5.163029, 16.987529], [2.191578, 0.839161, 18.246321], [0.722051, 3.192725, 18.873239], [2.173751, 5.687213, 19.393129], [0.722051, -0.666836, 20.151806], [2.174631, 1.749391, 20.927603], [0.722051, 4.216464, 21.522345], [2.173636, 6.634192, 22.177914], [0.722051, 1.187974, 0.421053], [2.173324, 3.61306, 1.064962], [0.722051, 6.07409, 1.668881], [2.173896, 8.487925, 2.452969], [0.722051, 2.14163, 3.186136], [2.173841, 4.632704, 3.724587], [0.722051, 6.967315, 4.36036], [2.17455, 2.661808, 5.589117], [2.186057, 7.511357, 16.403576], [0.722051, 1.341061, 15.844315], [2.183484, 3.678826, 15.042348], [0.722051, 6.099109, 14.312839], [2.176752, -0.188131, 13.67561], [0.722051, 2.231355, 12.996273], [2.173874, 4.6459, 12.286762], [0.722051, 7.064429, 11.601314], [2.174313, 0.772001, 10.945831], [0.722051, 3.197067, 10.265039], [2.173257, 5.608497, 9.544174], [0.722051, 8.017116, 8.869815], [2.17346, 1.744899, 8.247634], [0.722051, 4.184041, 7.498356], [2.173078, 6.548435, 6.778369], [0.722051, 0.30648, 6.163504], [3.631144, 5.162755, 16.98774], [5.075849, 0.84762, 18.230327], [3.62669, 3.193976, 18.865001], [5.075849, 5.68154, 19.401499], [3.62749, -0.668963, 20.15055], [5.075849, 1.748779, 20.920438], [3.624116, 4.214869, 21.521274], [5.075849, 6.633551, 22.180069], [3.625984, 1.187694, 0.420371], [5.075849, 3.614489, 1.06201], [3.624218, 6.073566, 1.668661], [5.075849, 8.487579, 2.453422], [3.625218, 2.14346, 3.184285], [5.075849, 4.632192, 3.723342], [3.625254, 6.967978, 4.361948], [5.075849, 2.662068, 5.590622], [5.075849, 7.526131, 16.39893], [3.640691, 1.290404, 15.797122], [5.075849, 3.655333, 15.054075], [3.627677, 6.090232, 14.313155], [5.075849, -0.182409, 13.68616], [3.629653, 2.224753, 13.006373], [5.075849, 4.638337, 12.291005], [3.626128, 7.063541, 11.608926], [5.075849, 0.770211, 10.949018], [3.624364, 3.195898, 10.267137], [5.075849, 5.607247, 9.547911], [3.62486, 8.015393, 8.874548], [5.075849, 1.744907, 8.250667], [3.624543, 4.184777, 7.500206], [5.075849, 6.547859, 6.781669], [3.625152, 0.305278, 6.16821], [6.520554, 5.162755, 16.98774], [7.96012, 0.839161, 18.246321], [6.525008, 3.193976, 18.865001], [7.977947, 5.687213, 19.393129], [6.524208, -0.668963, 20.15055], [7.977067, 1.749391, 20.927603], [6.527583, 4.214869, 21.521274], [7.978062, 6.634192, 22.177914], [6.525714, 1.187694, 0.420371], [7.978374, 3.61306, 1.064962], [6.527481, 6.073566, 1.668661], [7.977802, 8.487925, 2.452969], [6.52648, 2.14346, 3.184285], [7.977857, 4.632704, 3.724587], [6.526444, 6.967978, 4.361948], [7.977148, 2.661808, 5.589117], [7.965641, 7.511357, 16.403576], [6.511007, 1.290404, 15.797122], [7.968214, 3.678826, 15.042348], [6.524022, 6.090232, 14.313155], [7.974946, -0.188131, 13.67561], [6.522045, 2.224753, 13.006373], [7.977825, 4.6459, 12.286762], [6.52557, 7.063541, 11.608926], [7.977385, 0.772001, 10.945831], [6.527334, 3.195898, 10.267137], [7.978441, 5.608497, 9.544174], [6.526838, 8.015393, 8.874548], [7.978238, 1.744899, 8.247634], [6.527155, 4.184777, 7.500206], [7.97862, 6.548435, 6.778369], [6.526546, 0.305278, 6.16821]]}}, {"cell": "Σ9(221) tilt boundary with one In", "site": "in place of one Ag, 0.1 Å from site 7, with like sites only 2.90 Å apart, 11 neighbours at 2.86–3.02 Å and the next at 4.03", "energy_from_the_grain_eV": 0.054, "k_mesh": [4, 4, 2], "energy_eV": -727982.0114793775, "stress_GPa": [[0.6532, -0.0, -0.0], [-0.0, -0.5498, 0.0435], [-0.0, 0.0435, -0.1528]], "total_site_moment_bohr_magnetons": 0.0, "start_made_by": "relaxation in the learned potential PET-OMat", "start_angstrom": {"symbols": ["Ag", "Ag", "Ag", "Ag", "Ag", "Ag", "Ag", "Ag", "Ag", "Ag", "Ag", "Ag", "Ag", "Ag", "Ag", "Ag", "Ag", "Ag", "Ag", "Ag", "Ag", "Ag", "Ag", "Ag", "Ag", "Ag", "Ag", "Ag", "Ag", "In", "Ag", "Ag", "Ag", "Ag", "Ag", "Ag", "Ag", "Ag", "Ag", "Ag", "Ag", "Ag", "Ag", "Ag", "Ag", "Ag", "Ag", "Ag", "Ag", "Ag", "Ag", "Ag", "Ag", "Ag", "Ag", "Ag", "Ag", "Ag", "Ag", "Ag", "Ag", "Ag", "Ag", "Ag", "Ag", "Ag", "Ag", "Ag", "Ag", "Ag", "Ag", "Ag", "Ag", "Ag", "Ag", "Ag", "Ag", "Ag", "Ag", "Ag", "Ag", "Ag", "Ag", "Ag", "Ag", "Ag", "Ag", "Ag", "Ag", "Ag", "Ag", "Ag", "Ag", "Ag", "Ag", "Ag"], "cell": [[8.707596, 0.0, 0.0], [0.0, 8.707596, 0.0], [0.0, -0.87076, 22.539511]], "positions": [[0.722051, 5.166836, 16.989862], [2.173869, 0.860537, 18.213741], [0.722051, 3.192933, 18.865638], [2.173543, 5.674521, 19.398986], [0.722051, -0.657182, 20.131963], [2.173127, 1.747697, 20.914057], [0.722051, 4.213291, 21.519231], [2.173709, 6.637942, 22.156636], [0.722051, 1.185795, 0.409741], [2.173319, 3.614013, 1.045119], [0.722051, 6.079637, 1.653528], [2.173766, 8.480961, 2.435019], [0.722051, 2.149013, 3.162499], [2.175167, 4.632588, 3.698125], [0.722051, 6.968296, 4.35564], [2.188878, 2.64363, 5.564881], [2.17375, 7.524243, 16.396164], [0.722051, 1.282112, 15.796142], [2.173669, 3.653439, 15.065868], [0.722051, 6.084725, 14.326868], [2.173936, -0.182414, 13.697731], [0.722051, 2.221374, 13.034907], [2.174507, 4.639149, 12.306125], [0.722051, 7.064771, 11.634022], [2.175259, 0.770077, 10.968331], [0.722051, 3.185197, 10.299692], [2.184828, 5.621931, 9.580571], [0.722051, 8.026212, 8.902475], [2.183867, 1.732012, 8.259977], [0.722051, 4.202638, 7.472656], [2.187524, 6.579624, 6.787326], [0.722051, 0.300415, 6.176758], [3.625094, 5.167138, 16.988799], [5.075849, 0.861299, 18.212433], [3.624427, 3.19347, 18.865361], [5.075849, 5.674476, 19.399147], [3.625071, -0.656432, 20.131519], [5.075849, 1.748199, 20.913821], [3.624412, 4.213492, 21.519459], [5.075849, 6.637613, 22.155975], [3.624694, 1.186992, 0.408478], [5.075849, 3.615815, 1.047846], [3.625727, 6.077504, 1.65516], [5.075849, 8.480188, 2.430584], [3.627219, 2.147555, 3.161657], [5.075849, 4.630695, 3.711575], [3.627437, 6.969222, 4.356085], [5.075849, 2.652679, 5.578768], [5.075849, 7.524843, 16.394525], [3.624314, 1.282436, 15.79232], [5.075849, 3.653365, 15.062091], [3.625266, 6.086158, 14.3243], [5.075849, -0.179382, 13.69663], [3.624667, 2.224735, 13.026945], [5.075849, 4.642989, 12.29889], [3.628114, 7.067107, 11.629951], [5.075849, 0.773596, 10.961762], [3.629294, 3.19217, 10.286665], [5.075849, 5.612146, 9.558423], [3.629686, 8.021, 8.896403], [5.075849, 1.749555, 8.254342], [3.640525, 4.183786, 7.506797], [5.075849, 6.560007, 6.789223], [3.629201, 0.300737, 6.18101], [6.526604, 5.167138, 16.988799], [7.977829, 0.860537, 18.213741], [6.527271, 3.19347, 18.865361], [7.978155, 5.674521, 19.398986], [6.526627, -0.656432, 20.131519], [7.978571, 1.747697, 20.914057], [6.527286, 4.213492, 21.519459], [7.977989, 6.637942, 22.156636], [6.527004, 1.186992, 0.408478], [7.978379, 3.614013, 1.045119], [6.525972, 6.077504, 1.65516], [7.977932, 8.480961, 2.435019], [6.524479, 2.147555, 3.161657], [7.976532, 4.632588, 3.698125], [6.524261, 6.969222, 4.356085], [7.96282, 2.64363, 5.564881], [7.977948, 7.524243, 16.396164], [6.527384, 1.282436, 15.79232], [7.978029, 3.653439, 15.065868], [6.526432, 6.086158, 14.3243], [7.977762, -0.182414, 13.697731], [6.527031, 2.224735, 13.026945], [7.977191, 4.639149, 12.306125], [6.523584, 7.067107, 11.629951], [7.97644, 0.770077, 10.968331], [6.522405, 3.19217, 10.286665], [7.96687, 5.621931, 9.580571], [6.522013, 8.021, 8.896403], [7.967831, 1.732012, 8.259977], [6.511173, 4.183786, 7.506797], [7.964175, 6.579624, 6.787326], [6.522497, 0.300737, 6.18101]]}, "relaxed_by_dft_angstrom": {"symbols": ["Ag", "Ag", "Ag", "Ag", "Ag", "Ag", "Ag", "Ag", "Ag", "Ag", "Ag", "Ag", "Ag", "Ag", "Ag", "Ag", "Ag", "Ag", "Ag", "Ag", "Ag", "Ag", "Ag", "Ag", "Ag", "Ag", "Ag", "Ag", "Ag", "In", "Ag", "Ag", "Ag", "Ag", "Ag", "Ag", "Ag", "Ag", "Ag", "Ag", "Ag", "Ag", "Ag", "Ag", "Ag", "Ag", "Ag", "Ag", "Ag", "Ag", "Ag", "Ag", "Ag", "Ag", "Ag", "Ag", "Ag", "Ag", "Ag", "Ag", "Ag", "Ag", "Ag", "Ag", "Ag", "Ag", "Ag", "Ag", "Ag", "Ag", "Ag", "Ag", "Ag", "Ag", "Ag", "Ag", "Ag", "Ag", "Ag", "Ag", "Ag", "Ag", "Ag", "Ag", "Ag", "Ag", "Ag", "Ag", "Ag", "Ag", "Ag", "Ag", "Ag", "Ag", "Ag", "Ag"], "cell": [[8.707596, 0.0, 0.0], [0.0, 8.707596, 0.0], [0.0, -0.87076, 22.539511]], "positions": [[0.722051, 5.170045, 16.989532], [2.174136, 0.85959, 18.217847], [0.722051, 3.194463, 18.851209], [2.173646, 5.684306, 19.394392], [0.722051, -0.661965, 20.127135], [2.173594, 1.751415, 20.909096], [0.722051, 4.216008, 21.511357], [2.173992, 6.63666, 22.162874], [0.722051, 1.184633, 0.402661], [2.173638, 3.613559, 1.047354], [0.722051, 6.077003, 1.658144], [2.17384, 8.4863, 2.443414], [0.722051, 2.144109, 3.161746], [2.176235, 4.629954, 3.705427], [0.722051, 6.967054, 4.356268], [2.19108, 2.635258, 5.563329], [2.173716, 7.526292, 16.408229], [0.722051, 1.283603, 15.8002], [2.173318, 3.64825, 15.076244], [0.722051, 6.087327, 14.329852], [2.173285, -0.181096, 13.702845], [0.722051, 2.224706, 13.030353], [2.173055, 4.637155, 12.308505], [0.722051, 7.065277, 11.6324], [2.174527, 0.77388, 10.968554], [0.722051, 3.189036, 10.284993], [2.182286, 5.618635, 9.578442], [0.722051, 8.026009, 8.900931], [2.182752, 1.729523, 8.2592], [0.722051, 4.20685, 7.44471], [2.189146, 6.579644, 6.789684], [0.722051, 0.298321, 6.173407], [3.625132, 5.170564, 16.987497], [5.075849, 0.858342, 18.215815], [3.624989, 3.195379, 18.851628], [5.075849, 5.685192, 19.393424], [3.625107, -0.661569, 20.128151], [5.075849, 1.751982, 20.909871], [3.624965, 4.215079, 21.512138], [5.075849, 6.636906, 22.162268], [3.624652, 1.185871, 0.402874], [5.075849, 3.614502, 1.051858], [3.625769, 6.076285, 1.659184], [5.075849, 8.485313, 2.440322], [3.627721, 2.14208, 3.162043], [5.075849, 4.630993, 3.719264], [3.626061, 6.967571, 4.356478], [5.075849, 2.647641, 5.578111], [5.075849, 7.526729, 16.404376], [3.624189, 1.284328, 15.796901], [5.075849, 3.648313, 15.074131], [3.624631, 6.088259, 14.326459], [5.075849, -0.178842, 13.70061], [3.624065, 2.226937, 13.026021], [5.075849, 4.640158, 12.30515], [3.626817, 7.066898, 11.629452], [5.075849, 0.776678, 10.962922], [3.62781, 3.195335, 10.281796], [5.075849, 5.610113, 9.560239], [3.629061, 8.022026, 8.896924], [5.075849, 1.747724, 8.255583], [3.637554, 4.184185, 7.499439], [5.075849, 6.554464, 6.788158], [3.629916, 0.296196, 6.177474], [6.526566, 5.170564, 16.987497], [7.977562, 0.85959, 18.217847], [6.52671, 3.195379, 18.851628], [7.978052, 5.684306, 19.394392], [6.526591, -0.661569, 20.128151], [7.978104, 1.751415, 20.909096], [6.526734, 4.215079, 21.512138], [7.977706, 6.63666, 22.162874], [6.527046, 1.185871, 0.402874], [7.97806, 3.613559, 1.047354], [6.525929, 6.076285, 1.659184], [7.977858, 8.4863, 2.443414], [6.523977, 2.14208, 3.162043], [7.975463, 4.629954, 3.705427], [6.525637, 6.967571, 4.356478], [7.960618, 2.635258, 5.563329], [7.977983, 7.526292, 16.408229], [6.527509, 1.284328, 15.796901], [7.97838, 3.64825, 15.076244], [6.527067, 6.088259, 14.326459], [7.978413, -0.181096, 13.702845], [6.527634, 2.226937, 13.026021], [7.978643, 4.637155, 12.308505], [6.524881, 7.066898, 11.629452], [7.977171, 0.77388, 10.968554], [6.523888, 3.195335, 10.281796], [7.969412, 5.618635, 9.578442], [6.522638, 8.022026, 8.896924], [7.968947, 1.729523, 8.2592], [6.514144, 4.184185, 7.499439], [7.962552, 6.579644, 6.789684], [6.521782, 0.296196, 6.177474]]}}, {"cell": "clean Σ5(100) twist boundary", "dft_version": "0.2.0", "k_mesh": [4, 4, 2], "energy_eV": -760389.0121489483, "stress_GPa": [[1.06, -0.0286, 0.0035], [-0.0286, 1.1029, 0.0017], [0.0035, 0.0017, 0.3469]], "total_site_moment_bohr_magnetons": 0.0, "start_made_by": "relaxation in the learned potential PET-OMat", "start_angstrom": {"symbols": ["Ag", "Ag", "Ag", "Ag", "Ag", "Ag", "Ag", "Ag", "Ag", "Ag", "Ag", "Ag", "Ag", "Ag", "Ag", "Ag", "Ag", "Ag", "Ag", "Ag", "Ag", "Ag", "Ag", "Ag", "Ag", "Ag", "Ag", "Ag", "Ag", "Ag", "Ag", "Ag", "Ag", "Ag", "Ag", "Ag", "Ag", "Ag", "Ag", "Ag", "Ag", "Ag", "Ag", "Ag", "Ag", "Ag", "Ag", "Ag", "Ag", "Ag", "Ag", "Ag", "Ag", "Ag", "Ag", "Ag", "Ag", "Ag", "Ag", "Ag", "Ag", "Ag", "Ag", "Ag", "Ag", "Ag", "Ag", "Ag", "Ag", "Ag", "Ag", "Ag", "Ag", "Ag", "Ag", "Ag", "Ag", "Ag", "Ag", "Ag", "Ag", "Ag", "Ag", "Ag", "Ag", "Ag", "Ag", "Ag", "Ag", "Ag", "Ag", "Ag", "Ag", "Ag", "Ag", "Ag", "Ag", "Ag", "Ag", "Ag"], "cell": [[8.707596, -2.902532, 0.0], [2.902532, 8.707596, 0.0], [2.322026, 1.161013, 21.199068]], "positions": [[11.021211, 4.079211, 16.88076], [5.206446, 4.1582, 17.155065], [5.296016, 6.994522, 17.153913], [2.237293, 1.16633, 17.154943], [11.03289, 1.100667, 17.155405], [12.455213, 5.500447, 19.139728], [6.668747, 5.534104, 19.210138], [9.589259, 2.657854, 19.149111], [3.795747, 2.606174, 19.139265], [3.732892, 5.552141, 19.139755], [-0.008127, 0.016319, 0.010571], [8.709951, 0.014754, 0.010355], [8.705249, 2.922838, 0.026208], [5.210651, 4.075877, 21.194002], [2.883923, 5.822948, 0.010787], [1.460686, 1.498269, 2.080482], [10.183007, 1.446574, 2.080454], [10.120153, 4.392542, 2.080945], [4.32664, 4.340861, 2.071099], [7.247153, 1.464612, 2.010072], [2.894688, 2.919504, 4.33945], [2.883009, 5.898048, 4.064805], [11.678606, 5.832385, 4.065267], [8.619883, 0.004194, 4.066297], [8.709453, 2.840515, 4.065145], [4.288993, 7.327638, 14.664679], [9.570921, -0.274099, 14.938984], [9.044216, 3.734495, 14.664339], [11.366513, 2.102775, 14.664801], [4.868726, 3.152712, 14.665831], [9.279566, 1.719918, 12.680479], [2.859581, 2.92118, 12.670633], [11.018485, 4.080808, 12.609606], [4.670999, 5.236505, 12.680016], [12.765568, 6.440314, 12.679989], [11.311748, 2.048092, 10.610105], [4.931215, 3.218429, 10.609889], [4.352328, 7.274881, 10.625742], [9.563571, -0.276166, 10.594468], [8.984685, 3.780286, 10.610321], [4.636334, 5.278797, 8.539731], [1.150331, 0.558401, 8.540221], [9.2449, 1.762211, 8.540194], [2.897414, 2.917907, 8.610604], [11.056318, 4.077535, 8.549577], [9.626907, -0.328923, 6.555531], [9.047174, 3.846004, 6.554378], [2.549387, 4.89594, 6.555409], [4.871683, 3.26422, 6.555871], [4.344979, 7.272814, 6.281226], [5.216147, 1.176679, 16.88076], [11.01151, 7.060732, 17.155065], [8.198548, 1.189458, 17.153913], [8.042357, 4.068862, 17.154943], [8.130358, 6.905731, 17.155405], [6.650149, 2.597915, 19.139728], [9.571279, -0.27096, 19.210138], [6.686728, 8.462918, 19.149111], [9.600811, 5.508705, 19.139265], [6.635424, -0.252923, 19.139755], [5.796937, 2.918851, 0.010571], [5.807419, 5.819818, 0.010355], [2.900185, 0.020306, 0.026208], [11.015715, 6.978409, 21.194002], [5.786455, 0.017884, 0.010787], [7.26575, 4.400801, 2.080482], [7.280476, 7.251638, 2.080454], [4.315089, 1.49001, 2.080945], [7.229172, -1.464203, 2.071099], [4.344621, 7.269675, 2.010072], [8.699752, 5.822036, 4.33945], [5.785541, 0.092984, 4.064805], [5.873543, 2.929853, 4.065267], [5.717351, 5.809258, 4.066297], [2.904389, -0.062016, 4.065145], [7.191525, 1.522574, 14.664679], [6.668389, 5.530965, 14.938984], [3.239152, 0.831964, 14.664339], [8.463981, 7.907839, 14.664801], [10.673789, 6.055243, 14.665831], [6.377034, 7.524982, 12.680479], [8.664645, 5.823712, 12.670633], [5.213421, 1.178276, 12.609606], [7.573531, -0.568559, 12.680016], [6.960504, 3.537782, 12.679989], [5.506684, -0.85444, 10.610105], [10.736278, 6.120961, 10.609889], [7.25486, 1.469817, 10.625742], [6.661039, 5.528898, 10.594468], [3.179621, 0.877754, 10.610321], [7.538866, -0.526266, 8.539731], [6.955395, 3.460933, 8.540221], [6.342368, 7.567275, 8.540194], [8.702478, 5.820439, 8.610604], [5.251254, 1.175003, 8.549577], [6.724375, 5.476141, 6.555531], [3.24211, 0.943472, 6.554378], [5.451919, -0.909124, 6.555409], [10.676747, 6.166752, 6.555871], [7.247511, 1.46775, 6.281226]]}, "relaxed_by_dft_angstrom": {"symbols": ["Ag", "Ag", "Ag", "Ag", "Ag", "Ag", "Ag", "Ag", "Ag", "Ag", "Ag", "Ag", "Ag", "Ag", "Ag", "Ag", "Ag", "Ag", "Ag", "Ag", "Ag", "Ag", "Ag", "Ag", "Ag", "Ag", "Ag", "Ag", "Ag", "Ag", "Ag", "Ag", "Ag", "Ag", "Ag", "Ag", "Ag", "Ag", "Ag", "Ag", "Ag", "Ag", "Ag", "Ag", "Ag", "Ag", "Ag", "Ag", "Ag", "Ag", "Ag", "Ag", "Ag", "Ag", "Ag", "Ag", "Ag", "Ag", "Ag", "Ag", "Ag", "Ag", "Ag", "Ag", "Ag", "Ag", "Ag", "Ag", "Ag", "Ag", "Ag", "Ag", "Ag", "Ag", "Ag", "Ag", "Ag", "Ag", "Ag", "Ag", "Ag", "Ag", "Ag", "Ag", "Ag", "Ag", "Ag", "Ag", "Ag", "Ag", "Ag", "Ag", "Ag", "Ag", "Ag", "Ag", "Ag", "Ag", "Ag", "Ag"], "cell": [[8.707596, -2.902532, 0.0], [2.902532, 8.707596, 0.0], [2.322026, 1.161013, 21.199068]], "positions": [[11.021211, 4.079211, 16.88076], [5.206446, 4.1582, 17.155065], [5.296016, 6.994522, 17.153913], [2.237293, 1.16633, 17.154943], [11.03289, 1.100667, 17.155405], [12.455213, 5.500447, 19.139728], [6.668747, 5.534104, 19.210138], [9.58926, 2.657854, 19.149111], [3.795747, 2.606173, 19.139265], [3.732892, 5.552141, 19.139755], [-0.008127, 0.016319, 0.010571], [8.709951, 0.014754, 0.010355], [8.705249, 2.922838, 0.026208], [5.210651, 4.075877, 21.194002], [2.883923, 5.822948, 0.010787], [1.460686, 1.498269, 2.080482], [10.183007, 1.446574, 2.080455], [10.120153, 4.392542, 2.080945], [4.32664, 4.340861, 2.071099], [7.247153, 1.464611, 2.010072], [2.894688, 2.919504, 4.33945], [2.883009, 5.898048, 4.064805], [11.678607, 5.832385, 4.065267], [8.619883, 0.004194, 4.066297], [8.709453, 2.840515, 4.065145], [4.288993, 7.327638, 14.664679], [9.570921, -0.274099, 14.938984], [9.044217, 3.734495, 14.664339], [11.366513, 2.102775, 14.664801], [4.868726, 3.152711, 14.665831], [9.279566, 1.719918, 12.680479], [2.859581, 2.92118, 12.670633], [11.018485, 4.080808, 12.609606], [4.670999, 5.236505, 12.680016], [12.765568, 6.440314, 12.679989], [11.311748, 2.048092, 10.610105], [4.931215, 3.218429, 10.609889], [4.352328, 7.274881, 10.625742], [9.563571, -0.276166, 10.594468], [8.984685, 3.780286, 10.610321], [4.636334, 5.278797, 8.539731], [1.150331, 0.558401, 8.540221], [9.2449, 1.762211, 8.540194], [2.897414, 2.917907, 8.610604], [11.056318, 4.077535, 8.549577], [9.626907, -0.328923, 6.555531], [9.047174, 3.846004, 6.554379], [2.549387, 4.89594, 6.555409], [4.871683, 3.26422, 6.555871], [4.344979, 7.272814, 6.281226], [5.216147, 1.176679, 16.88076], [11.01151, 7.060732, 17.155065], [8.198548, 1.189458, 17.153913], [8.042357, 4.068862, 17.154943], [8.130358, 6.905731, 17.155405], [6.650149, 2.597915, 19.139728], [9.571279, -0.27096, 19.210138], [6.686728, 8.462918, 19.149111], [9.600811, 5.508705, 19.139265], [6.635424, -0.252923, 19.139755], [5.796937, 2.918851, 0.010571], [5.807419, 5.819818, 0.010355], [2.900185, 0.020306, 0.026208], [11.015715, 6.978409, 21.194002], [5.786455, 0.017884, 0.010787], [7.26575, 4.400801, 2.080482], [7.280475, 7.251638, 2.080455], [4.315089, 1.49001, 2.080945], [7.229172, -1.464203, 2.071099], [4.344621, 7.269675, 2.010072], [8.699752, 5.822036, 4.33945], [5.785541, 0.092984, 4.064805], [5.873543, 2.929853, 4.065267], [5.717351, 5.809258, 4.066297], [2.904389, -0.062017, 4.065145], [7.191525, 1.522574, 14.664679], [6.668389, 5.530965, 14.938984], [3.239153, 0.831963, 14.664339], [8.463981, 7.907839, 14.664801], [10.67379, 6.055243, 14.665831], [6.377034, 7.524982, 12.680479], [8.664645, 5.823712, 12.670633], [5.213421, 1.178276, 12.609606], [7.573531, -0.568559, 12.680016], [6.960504, 3.537782, 12.679989], [5.506684, -0.85444, 10.610105], [10.736279, 6.120961, 10.609889], [7.25486, 1.469817, 10.625742], [6.661039, 5.528898, 10.594468], [3.179621, 0.877754, 10.610321], [7.538866, -0.526267, 8.539731], [6.955395, 3.460933, 8.540221], [6.342368, 7.567275, 8.540194], [8.702478, 5.820439, 8.610604], [5.251254, 1.175003, 8.549577], [6.724375, 5.476141, 6.555531], [3.24211, 0.943472, 6.554379], [5.451919, -0.909124, 6.555409], [10.676747, 6.166752, 6.555871], [7.247511, 1.46775, 6.281226]]}}, {"cell": "Σ5(100) twist boundary with one In", "site": "in place of one Ag, 0.0 Å from site 2, 12 neighbours at 3.01–3.06 Å and the next at 4.05", "energy_from_the_grain_eV": -0.185, "k_mesh": [4, 4, 2], "energy_eV": -758397.2951150569, "stress_GPa": [[0.8597, -0.0288, 0.0131], [-0.0288, 0.9008, 0.0038], [0.0131, 0.0038, 0.1313]], "total_site_moment_bohr_magnetons": 0.0, "start_made_by": "relaxation in the learned potential PET-OMat", "start_angstrom": {"symbols": ["Ag", "Ag", "Ag", "Ag", "Ag", "Ag", "Ag", "Ag", "Ag", "Ag", "Ag", "Ag", "Ag", "Ag", "Ag", "Ag", "Ag", "Ag", "Ag", "Ag", "Ag", "Ag", "Ag", "Ag", "Ag", "Ag", "Ag", "Ag", "Ag", "Ag", "Ag", "Ag", "Ag", "Ag", "Ag", "Ag", "Ag", "Ag", "Ag", "Ag", "Ag", "Ag", "Ag", "Ag", "Ag", "Ag", "Ag", "Ag", "Ag", "Ag", "In", "Ag", "Ag", "Ag", "Ag", "Ag", "Ag", "Ag", "Ag", "Ag", "Ag", "Ag", "Ag", "Ag", "Ag", "Ag", "Ag", "Ag", "Ag", "Ag", "Ag", "Ag", "Ag", "Ag", "Ag", "Ag", "Ag", "Ag", "Ag", "Ag", "Ag", "Ag", "Ag", "Ag", "Ag", "Ag", "Ag", "Ag", "Ag", "Ag", "Ag", "Ag", "Ag", "Ag", "Ag", "Ag", "Ag", "Ag", "Ag", "Ag"], "cell": [[8.707596, -2.902532, 0.0], [2.902532, 8.707596, 0.0], [2.322026, 1.161013, 21.199068]], "positions": [[11.023369, 4.086254, 16.888597], [5.214794, 4.198475, 17.151217], [5.287313, 7.011793, 17.160814], [2.212662, 1.184757, 17.15583], [11.040072, 1.124351, 17.167002], [12.453063, 5.513957, 19.155681], [6.670759, 5.545313, 19.222727], [9.598291, 2.666333, 19.166648], [3.793441, 2.630179, 19.163755], [3.739121, 5.569687, 19.155049], [-0.008287, 0.029582, 0.026034], [8.714914, 0.026995, 0.024452], [8.708973, 2.933598, 0.043311], [5.216015, 4.089896, 21.208885], [2.885085, 5.8352, 0.025178], [1.464043, 1.51025, 2.090583], [10.186864, 1.457265, 2.092736], [10.122603, 4.403974, 2.093614], [4.328816, 4.351206, 2.083237], [7.249395, 1.474701, 2.021871], [2.896743, 2.925111, 4.3466], [2.88357, 5.909005, 4.075873], [11.682464, 5.844693, 4.073637], [8.621502, 0.014815, 4.073995], [8.7101, 2.849235, 4.070996], [4.285201, 7.318321, 14.66474], [9.570468, -0.274217, 14.933479], [9.042641, 3.731902, 14.668565], [11.360102, 2.100323, 14.664814], [4.864616, 3.166751, 14.649714], [9.280657, 1.721125, 12.674391], [2.853678, 2.918816, 12.662814], [11.015647, 4.078126, 12.609051], [4.665095, 5.235308, 12.674679], [12.761167, 6.432578, 12.676284], [11.309386, 2.046119, 10.606906], [4.928822, 3.216667, 10.608083], [4.349496, 7.270381, 10.623384], [9.561787, -0.280266, 10.591704], [8.984797, 3.777364, 10.606913], [4.635426, 5.27565, 8.539426], [1.149564, 0.553763, 8.54099], [9.243752, 1.757043, 8.540228], [2.895762, 2.91438, 8.612895], [11.056106, 4.073041, 8.549048], [9.626313, -0.335582, 6.558915], [9.046086, 3.842637, 6.56022], [2.548507, 4.891069, 6.558189], [4.869744, 3.257395, 6.563505], [4.345772, 7.272655, 6.284828], [5.219809, 1.182707, 16.882522], [11.011089, 7.058205, 17.162353], [8.233231, 1.197224, 17.149304], [8.059675, 4.078029, 17.16697], [8.128134, 6.886756, 17.155343], [6.667559, 2.615231, 19.162421], [9.573168, -0.260025, 19.22296], [6.676653, 8.46671, 19.174261], [9.60307, 5.514108, 19.156765], [6.645949, -0.255335, 19.161656], [5.800743, 2.928294, 0.024724], [5.80827, 5.827071, 0.025501], [2.904339, 0.031015, 0.045989], [11.017255, 6.988072, 21.208547], [5.792663, 0.026629, 0.026197], [7.267831, 4.411101, 2.092056], [7.283961, 7.261374, 2.091206], [4.319276, 1.501468, 2.092403], [7.23164, -1.453471, 2.083039], [4.345044, 7.27972, 2.019605], [8.701419, 5.829215, 4.347428], [5.7862, 0.103629, 4.075455], [5.876594, 2.942131, 4.075403], [5.718781, 5.821267, 4.072387], [2.905473, -0.052826, 4.069902], [7.205723, 1.517792, 14.64465], [6.668638, 5.531083, 14.933733], [3.219043, 0.824891, 14.648504], [8.461745, 7.887626, 14.645042], [10.674211, 6.051858, 14.670057], [6.373431, 7.517708, 12.671804], [8.667628, 5.8173, 12.666263], [5.210465, 1.17582, 12.598812], [7.576339, -0.574169, 12.671684], [6.960531, 3.539306, 12.673452], [5.506517, -0.859171, 10.609069], [10.735395, 6.116145, 10.606562], [7.255207, 1.467657, 10.625136], [6.659903, 5.525311, 10.591816], [3.176772, 0.873157, 10.608667], [7.537534, -0.529672, 8.540803], [6.954659, 3.456986, 8.542383], [6.34169, 7.562326, 8.541472], [8.700735, 5.817269, 8.611683], [5.250829, 1.170308, 8.554006], [6.723458, 5.469514, 6.557697], [3.241655, 0.940254, 6.560401], [5.449927, -0.912551, 6.55944], [10.674395, 6.162026, 6.561406], [7.247545, 1.466956, 6.286485]]}, "relaxed_by_dft_angstrom": {"symbols": ["Ag", "Ag", "Ag", "Ag", "Ag", "Ag", "Ag", "Ag", "Ag", "Ag", "Ag", "Ag", "Ag", "Ag", "Ag", "Ag", "Ag", "Ag", "Ag", "Ag", "Ag", "Ag", "Ag", "Ag", "Ag", "Ag", "Ag", "Ag", "Ag", "Ag", "Ag", "Ag", "Ag", "Ag", "Ag", "Ag", "Ag", "Ag", "Ag", "Ag", "Ag", "Ag", "Ag", "Ag", "Ag", "Ag", "Ag", "Ag", "Ag", "Ag", "In", "Ag", "Ag", "Ag", "Ag", "Ag", "Ag", "Ag", "Ag", "Ag", "Ag", "Ag", "Ag", "Ag", "Ag", "Ag", "Ag", "Ag", "Ag", "Ag", "Ag", "Ag", "Ag", "Ag", "Ag", "Ag", "Ag", "Ag", "Ag", "Ag", "Ag", "Ag", "Ag", "Ag", "Ag", "Ag", "Ag", "Ag", "Ag", "Ag", "Ag", "Ag", "Ag", "Ag", "Ag", "Ag", "Ag", "Ag", "Ag", "Ag"], "cell": [[8.707596, -2.902532, 0.0], [2.902532, 8.707596, 0.0], [2.322026, 1.161013, 21.199068]], "positions": [[11.023369, 4.086254, 16.888597], [5.214794, 4.198475, 17.151217], [5.287313, 7.011793, 17.160814], [2.212662, 1.184757, 17.15583], [11.040072, 1.124351, 17.167002], [12.453063, 5.513957, 19.155681], [6.670759, 5.545313, 19.222727], [9.598291, 2.666333, 19.166648], [3.793441, 2.630179, 19.163755], [3.739121, 5.569687, 19.155049], [-0.008287, 0.029582, 0.026034], [8.714914, 0.026995, 0.024452], [8.708973, 2.933598, 0.043311], [5.216015, 4.089896, 21.208885], [2.885085, 5.8352, 0.025178], [1.464043, 1.51025, 2.090583], [10.186864, 1.457265, 2.092736], [10.122603, 4.403974, 2.093614], [4.328816, 4.351206, 2.083237], [7.249395, 1.474701, 2.021871], [2.896743, 2.925111, 4.3466], [2.88357, 5.909005, 4.075873], [11.682464, 5.844693, 4.073637], [8.621502, 0.014815, 4.073995], [8.7101, 2.849235, 4.070996], [4.285201, 7.318321, 14.66474], [9.570468, -0.274217, 14.933479], [9.042641, 3.731902, 14.668565], [11.360102, 2.100323, 14.664814], [4.864616, 3.166751, 14.649714], [9.280657, 1.721125, 12.674391], [2.853678, 2.918816, 12.662814], [11.015647, 4.078126, 12.609051], [4.665095, 5.235308, 12.674679], [12.761167, 6.432578, 12.676284], [11.309386, 2.046119, 10.606906], [4.928822, 3.216667, 10.608083], [4.349496, 7.270381, 10.623384], [9.561787, -0.280266, 10.591704], [8.984797, 3.777364, 10.606913], [4.635426, 5.27565, 8.539426], [1.149564, 0.553763, 8.54099], [9.243752, 1.757043, 8.540228], [2.895762, 2.91438, 8.612895], [11.056106, 4.073041, 8.549048], [9.626313, -0.335582, 6.558915], [9.046086, 3.842637, 6.56022], [2.548507, 4.891069, 6.558189], [4.869744, 3.257395, 6.563505], [4.345772, 7.272655, 6.284828], [5.219809, 1.182707, 16.882522], [11.011089, 7.058205, 17.162353], [8.233231, 1.197224, 17.149304], [8.059675, 4.078029, 17.16697], [8.128134, 6.886756, 17.155343], [6.667559, 2.615231, 19.162421], [9.573168, -0.260025, 19.22296], [6.676653, 8.46671, 19.174261], [9.60307, 5.514108, 19.156765], [6.645949, -0.255335, 19.161656], [5.800743, 2.928294, 0.024724], [5.80827, 5.827071, 0.025501], [2.904339, 0.031015, 0.045989], [11.017255, 6.988072, 21.208547], [5.792663, 0.026629, 0.026197], [7.267831, 4.411101, 2.092056], [7.283961, 7.261374, 2.091206], [4.319276, 1.501468, 2.092403], [7.23164, -1.453471, 2.083039], [4.345044, 7.27972, 2.019605], [8.701419, 5.829215, 4.347428], [5.7862, 0.103629, 4.075455], [5.876594, 2.942131, 4.075403], [5.718781, 5.821267, 4.072387], [2.905473, -0.052826, 4.069902], [7.205723, 1.517792, 14.64465], [6.668638, 5.531083, 14.933733], [3.219043, 0.824891, 14.648504], [8.461745, 7.887626, 14.645042], [10.674211, 6.051858, 14.670057], [6.373431, 7.517708, 12.671804], [8.667628, 5.8173, 12.666263], [5.210465, 1.17582, 12.598812], [7.576339, -0.574169, 12.671684], [6.960531, 3.539306, 12.673452], [5.506517, -0.859171, 10.609069], [10.735395, 6.116145, 10.606562], [7.255207, 1.467657, 10.625136], [6.659903, 5.525311, 10.591816], [3.176772, 0.873157, 10.608667], [7.537534, -0.529672, 8.540803], [6.954659, 3.456986, 8.542383], [6.34169, 7.562326, 8.541472], [8.700735, 5.817269, 8.611683], [5.250829, 1.170308, 8.554006], [6.723458, 5.469514, 6.557697], [3.241655, 0.940254, 6.560401], [5.449927, -0.912551, 6.55944], [10.674395, 6.162026, 6.561406], [7.247545, 1.466956, 6.286485]]}}, {"cell": "Σ5(100) twist boundary with one In", "site": "in place of one Ag, 0.1 Å from site 1, with like sites only 2.71 Å apart, 10 neighbours at 2.72–3.07 Å and the next at 3.64", "energy_from_the_grain_eV": -0.14, "k_mesh": [4, 4, 2], "energy_eV": -758397.2499424249, "stress_GPa": [[0.8503, -0.0226, -0.0598], [-0.0226, 0.8915, 0.0304], [-0.0598, 0.0304, 0.1328]], "total_site_moment_bohr_magnetons": 0.0, "start_made_by": "relaxation in the learned potential PET-OMat", "start_angstrom": {"symbols": ["Ag", "Ag", "In", "Ag", "Ag", "Ag", "Ag", "Ag", "Ag", "Ag", "Ag", "Ag", "Ag", "Ag", "Ag", "Ag", "Ag", "Ag", "Ag", "Ag", "Ag", "Ag", "Ag", "Ag", "Ag", "Ag", "Ag", "Ag", "Ag", "Ag", "Ag", "Ag", "Ag", "Ag", "Ag", "Ag", "Ag", "Ag", "Ag", "Ag", "Ag", "Ag", "Ag", "Ag", "Ag", "Ag", "Ag", "Ag", "Ag", "Ag", "Ag", "Ag", "Ag", "Ag", "Ag", "Ag", "Ag", "Ag", "Ag", "Ag", "Ag", "Ag", "Ag", "Ag", "Ag", "Ag", "Ag", "Ag", "Ag", "Ag", "Ag", "Ag", "Ag", "Ag", "Ag", "Ag", "Ag", "Ag", "Ag", "Ag", "Ag", "Ag", "Ag", "Ag", "Ag", "Ag", "Ag", "Ag", "Ag", "Ag", "Ag", "Ag", "Ag", "Ag", "Ag", "Ag", "Ag", "Ag", "Ag", "Ag"], "cell": [[8.707596, -2.902532, 0.0], [2.902532, 8.707596, 0.0], [2.322026, 1.161013, 21.199068]], "positions": [[10.998578, 4.073239, 16.879942], [5.259091, 4.09449, 17.181707], [5.350573, 6.991548, 17.102615], [2.295971, 1.19823, 17.176375], [11.078452, 1.096267, 17.148815], [12.504632, 5.496072, 19.165152], [6.72884, 5.512912, 19.221581], [9.630948, 2.639311, 19.162277], [3.835896, 2.597958, 19.166352], [3.769142, 5.530868, 19.15452], [0.038453, 0.004712, 0.021685], [8.750109, 0.003947, 0.031908], [8.752016, 2.908864, 0.040862], [5.255644, 4.061501, 21.206367], [2.932764, 5.808702, 0.028923], [1.503346, 1.48191, 2.093875], [10.224667, 1.433825, 2.089162], [10.162159, 4.381628, 2.095735], [4.370968, 4.324304, 2.078452], [7.286153, 1.45852, 2.023334], [2.911201, 2.912308, 4.345461], [2.931341, 5.88199, 4.063546], [11.713782, 5.823015, 4.082089], [8.653992, -0.006079, 4.065334], [8.758802, 2.822883, 4.083989], [4.223695, 7.357382, 14.652805], [9.546594, -0.264115, 14.934403], [9.003846, 3.764628, 14.648064], [11.301632, 2.118737, 14.649572], [4.807802, 3.169227, 14.677418], [9.230393, 1.740359, 12.674608], [2.816499, 2.943903, 12.65996], [10.972276, 4.111467, 12.606886], [4.624047, 5.254266, 12.678972], [12.708198, 6.466742, 12.676625], [11.268968, 2.072241, 10.610406], [4.890127, 3.239862, 10.608746], [4.30667, 7.296069, 10.626292], [9.520331, -0.254536, 10.590903], [8.943025, 3.802483, 10.609508], [4.592663, 5.297671, 8.539784], [1.108526, 0.57622, 8.545717], [9.20721, 1.783764, 8.545381], [2.862969, 2.941382, 8.613127], [11.017536, 4.099307, 8.547571], [9.595986, -0.309001, 6.571632], [8.999301, 3.867361, 6.567041], [2.501459, 4.916923, 6.551189], [4.838098, 3.285181, 6.550344], [4.326911, 7.279621, 6.288207], [5.252384, 1.161626, 16.890526], [11.086873, 7.045681, 17.17198], [8.237193, 1.170621, 17.151051], [8.082529, 4.03027, 17.169862], [8.244846, 6.858851, 17.128125], [6.69764, 2.568339, 19.163289], [9.615386, -0.269403, 19.227117], [6.753751, 8.450169, 19.153903], [9.653737, 5.488132, 19.159185], [6.688717, -0.276316, 19.148883], [5.841512, 2.903037, 0.024419], [5.855094, 5.803409, 0.023685], [2.946048, 0.002506, 0.040175], [11.062201, 6.964885, 21.209828], [5.829546, 0.003369, 0.029469], [7.310619, 4.383738, 2.095172], [7.320937, 7.238326, 2.090192], [4.354825, 1.47833, 2.096552], [7.270326, -1.480584, 2.081931], [4.386148, 7.262036, 2.020439], [8.7157, 5.813262, 4.346862], [5.830466, 0.078063, 4.065512], [5.909853, 2.922081, 4.084581], [5.752948, 5.799204, 4.064547], [2.950308, -0.078486, 4.083105], [7.155485, 1.554525, 14.684256], [6.65175, 5.519598, 14.909011], [3.189369, 0.860459, 14.645634], [8.403466, 7.943346, 14.648029], [10.596507, 6.094346, 14.68302], [6.325922, 7.548628, 12.66606], [8.618578, 5.85086, 12.658942], [5.175135, 1.207299, 12.608032], [7.528639, -0.53865, 12.683765], [6.914327, 3.555603, 12.680766], [5.464654, -0.828978, 10.609175], [10.691475, 6.146496, 10.608307], [7.212296, 1.490709, 10.623047], [6.616792, 5.547479, 10.593114], [3.136419, 0.900848, 10.610675], [7.49654, -0.507292, 8.536548], [6.912872, 3.478288, 8.544907], [6.303323, 7.58856, 8.549287], [8.666358, 5.843452, 8.613291], [5.212327, 1.195341, 8.546962], [6.690011, 5.496938, 6.573087], [3.196067, 0.962848, 6.566627], [5.4044, -0.890489, 6.552238], [10.644306, 6.186601, 6.549574], [7.229197, 1.473977, 6.287575]]}, "relaxed_by_dft_angstrom": {"symbols": ["Ag", "Ag", "In", "Ag", "Ag", "Ag", "Ag", "Ag", "Ag", "Ag", "Ag", "Ag", "Ag", "Ag", "Ag", "Ag", "Ag", "Ag", "Ag", "Ag", "Ag", "Ag", "Ag", "Ag", "Ag", "Ag", "Ag", "Ag", "Ag", "Ag", "Ag", "Ag", "Ag", "Ag", "Ag", "Ag", "Ag", "Ag", "Ag", "Ag", "Ag", "Ag", "Ag", "Ag", "Ag", "Ag", "Ag", "Ag", "Ag", "Ag", "Ag", "Ag", "Ag", "Ag", "Ag", "Ag", "Ag", "Ag", "Ag", "Ag", "Ag", "Ag", "Ag", "Ag", "Ag", "Ag", "Ag", "Ag", "Ag", "Ag", "Ag", "Ag", "Ag", "Ag", "Ag", "Ag", "Ag", "Ag", "Ag", "Ag", "Ag", "Ag", "Ag", "Ag", "Ag", "Ag", "Ag", "Ag", "Ag", "Ag", "Ag", "Ag", "Ag", "Ag", "Ag", "Ag", "Ag", "Ag", "Ag", "Ag"], "cell": [[8.707596, -2.902532, 0.0], [2.902532, 8.707596, 0.0], [2.322026, 1.161013, 21.199068]], "positions": [[10.998578, 4.073239, 16.879942], [5.259091, 4.09449, 17.181707], [5.350573, 6.991548, 17.102615], [2.295971, 1.19823, 17.176375], [11.078452, 1.096267, 17.148815], [12.504632, 5.496072, 19.165152], [6.72884, 5.512912, 19.221581], [9.630948, 2.639311, 19.162277], [3.835896, 2.597958, 19.166352], [3.769142, 5.530868, 19.15452], [0.038453, 0.004712, 0.021685], [8.750109, 0.003947, 0.031908], [8.752016, 2.908864, 0.040862], [5.255644, 4.061501, 21.206367], [2.932764, 5.808702, 0.028923], [1.503346, 1.48191, 2.093875], [10.224667, 1.433825, 2.089162], [10.162159, 4.381628, 2.095735], [4.370968, 4.324304, 2.078452], [7.286153, 1.45852, 2.023334], [2.911201, 2.912308, 4.345461], [2.931341, 5.88199, 4.063546], [11.713782, 5.823015, 4.082089], [8.653992, -0.006079, 4.065334], [8.758802, 2.822883, 4.083989], [4.223695, 7.357382, 14.652805], [9.546594, -0.264115, 14.934403], [9.003846, 3.764628, 14.648064], [11.301632, 2.118737, 14.649572], [4.807802, 3.169227, 14.677418], [9.230393, 1.740359, 12.674608], [2.816499, 2.943903, 12.65996], [10.972276, 4.111467, 12.606886], [4.624047, 5.254266, 12.678972], [12.708198, 6.466742, 12.676625], [11.268968, 2.072241, 10.610406], [4.890127, 3.239862, 10.608746], [4.30667, 7.296069, 10.626292], [9.520331, -0.254536, 10.590903], [8.943025, 3.802483, 10.609508], [4.592663, 5.297671, 8.539784], [1.108526, 0.57622, 8.545717], [9.20721, 1.783764, 8.545381], [2.862969, 2.941382, 8.613127], [11.017536, 4.099307, 8.547571], [9.595986, -0.309001, 6.571632], [8.999301, 3.867361, 6.567041], [2.501459, 4.916923, 6.551189], [4.838098, 3.285181, 6.550344], [4.326911, 7.279621, 6.288207], [5.252384, 1.161626, 16.890526], [11.086873, 7.045681, 17.17198], [8.237193, 1.170621, 17.151051], [8.082529, 4.03027, 17.169862], [8.244846, 6.858851, 17.128125], [6.69764, 2.568339, 19.163289], [9.615386, -0.269403, 19.227117], [6.753751, 8.450169, 19.153903], [9.653737, 5.488132, 19.159185], [6.688717, -0.276316, 19.148883], [5.841512, 2.903037, 0.024419], [5.855094, 5.803409, 0.023685], [2.946048, 0.002506, 0.040175], [11.062201, 6.964885, 21.209828], [5.829546, 0.003369, 0.029469], [7.310619, 4.383738, 2.095172], [7.320937, 7.238326, 2.090192], [4.354825, 1.47833, 2.096552], [7.270326, -1.480584, 2.081931], [4.386148, 7.262036, 2.020439], [8.7157, 5.813262, 4.346862], [5.830466, 0.078063, 4.065512], [5.909853, 2.922081, 4.084581], [5.752948, 5.799204, 4.064547], [2.950308, -0.078486, 4.083105], [7.155485, 1.554525, 14.684256], [6.65175, 5.519598, 14.909011], [3.189369, 0.860459, 14.645634], [8.403466, 7.943346, 14.648029], [10.596507, 6.094346, 14.68302], [6.325922, 7.548628, 12.66606], [8.618578, 5.85086, 12.658942], [5.175135, 1.207299, 12.608032], [7.528639, -0.53865, 12.683765], [6.914327, 3.555603, 12.680766], [5.464654, -0.828978, 10.609175], [10.691475, 6.146496, 10.608307], [7.212296, 1.490709, 10.623047], [6.616792, 5.547479, 10.593114], [3.136419, 0.900848, 10.610675], [7.49654, -0.507292, 8.536548], [6.912872, 3.478288, 8.544907], [6.303323, 7.58856, 8.549287], [8.666358, 5.843452, 8.613291], [5.212327, 1.195341, 8.546962], [6.690011, 5.496938, 6.573087], [3.196067, 0.962848, 6.566627], [5.4044, -0.890489, 6.552238], [10.644306, 6.186601, 6.549574], [7.229197, 1.473977, 6.287575]]}}, {"cell": "Σ5(100) twist boundary with one In", "site": "in place of one Ag, 0.0 Å from site 3, with like sites only 2.85 Å apart, 12 neighbours at 2.87–3.06 Å and the next at 4.03", "energy_from_the_grain_eV": -0.033, "k_mesh": [4, 4, 2], "energy_eV": -758397.1415235446, "stress_GPa": [[0.8831, -0.0119, 0.0275], [-0.0119, 0.9239, -0.0016], [0.0275, -0.0016, 0.0765]], "total_site_moment_bohr_magnetons": 0.0, "start_made_by": "relaxation in the learned potential PET-OMat", "start_angstrom": {"symbols": ["Ag", "Ag", "Ag", "Ag", "Ag", "Ag", "Ag", "Ag", "Ag", "Ag", "Ag", "Ag", "Ag", "Ag", "Ag", "Ag", "Ag", "Ag", "Ag", "Ag", "Ag", "Ag", "Ag", "Ag", "Ag", "Ag", "Ag", "Ag", "Ag", "Ag", "Ag", "Ag", "Ag", "Ag", "Ag", "Ag", "Ag", "Ag", "Ag", "Ag", "Ag", "Ag", "Ag", "Ag", "Ag", "Ag", "Ag", "Ag", "Ag", "Ag", "Ag", "Ag", "Ag", "Ag", "Ag", "Ag", "Ag", "Ag", "Ag", "Ag", "Ag", "Ag", "Ag", "Ag", "Ag", "Ag", "Ag", "Ag", "Ag", "Ag", "Ag", "Ag", "Ag", "Ag", "Ag", "Ag", "Ag", "Ag", "Ag", "Ag", "Ag", "In", "Ag", "Ag", "Ag", "Ag", "Ag", "Ag", "Ag", "Ag", "Ag", "Ag", "Ag", "Ag", "Ag", "Ag", "Ag", "Ag", "Ag", "Ag"], "cell": [[8.707596, -2.902532, 0.0], [2.902532, 8.707596, 0.0], [2.322026, 1.161013, 21.199068]], "positions": [[11.02928, 4.088482, 16.899361], [5.195487, 4.174321, 17.161962], [5.303159, 7.014437, 17.165231], [2.23558, 1.186436, 17.170331], [11.022537, 1.119057, 17.172584], [12.45786, 5.516426, 19.149959], [6.665086, 5.547815, 19.221132], [9.587212, 2.673581, 19.163169], [3.793563, 2.622792, 19.149631], [3.732997, 5.56869, 19.149813], [-0.008552, 0.03167, 0.018779], [8.710056, 0.029718, 0.018693], [8.707146, 2.937313, 0.035229], [5.209827, 4.090333, 21.201867], [2.884312, 5.837861, 0.019041], [1.461376, 1.511948, 2.08499], [10.18495, 1.460671, 2.085218], [10.121221, 4.407779, 2.086506], [4.326423, 4.354221, 2.07681], [7.246306, 1.478028, 2.013591], [2.895742, 2.926653, 4.340311], [2.880416, 5.912069, 4.069557], [11.681413, 5.848071, 4.068102], [8.621212, 0.019094, 4.064772], [8.707614, 2.853359, 4.06325], [4.291722, 7.317378, 14.675594], [9.573011, -0.268252, 14.951174], [9.065148, 3.683592, 14.705575], [11.393742, 2.0846, 14.679501], [4.875182, 3.136454, 14.678963], [9.296245, 1.70141, 12.684754], [2.867447, 2.913761, 12.672812], [11.04075, 4.062026, 12.616271], [4.670601, 5.219829, 12.678387], [12.773535, 6.441758, 12.684768], [11.32281, 2.037243, 10.604858], [4.931809, 3.203186, 10.600859], [4.351569, 7.269079, 10.61715], [9.567875, -0.2777, 10.590918], [8.996917, 3.75604, 10.592646], [4.639046, 5.268011, 8.532565], [1.150212, 0.55584, 8.533158], [9.250651, 1.753015, 8.532674], [2.897161, 2.911792, 8.604836], [11.063652, 4.068859, 8.541811], [9.626036, -0.335339, 6.54946], [9.051225, 3.839121, 6.554945], [2.553187, 4.888872, 6.55088], [4.871941, 3.253401, 6.555154], [4.34556, 7.270922, 6.278419], [5.212625, 1.186723, 16.896562], [11.01218, 7.081203, 17.172091], [8.195413, 1.211799, 17.165], [8.040414, 4.087667, 17.175616], [8.133095, 6.918588, 17.178958], [6.644559, 2.614406, 19.149601], [9.568696, -0.253558, 19.22358], [6.686851, 8.479682, 19.162614], [9.604466, 5.522719, 19.153977], [6.636248, -0.235373, 19.152647], [5.795761, 2.933826, 0.017978], [5.807583, 5.833687, 0.017118], [2.899514, 0.035077, 0.03517], [11.016444, 6.993037, 21.202267], [5.78462, 0.034041, 0.019819], [7.265809, 4.414489, 2.084382], [7.281906, 7.263935, 2.085361], [4.315423, 1.503793, 2.08698], [7.228765, -1.45005, 2.076607], [4.34418, 7.281776, 2.01514], [8.700511, 5.830153, 4.341775], [5.785055, 0.105127, 4.06919], [5.875262, 2.943158, 4.06663], [5.717131, 5.821455, 4.068454], [2.904802, -0.052634, 4.06413], [7.194458, 1.51067, 14.674119], [6.644353, 5.519193, 14.974037], [3.227563, 0.833972, 14.679878], [8.456738, 7.927514, 14.693251], [10.691542, 6.049344, 14.696215], [6.352264, 7.537986, 12.681154], [8.653558, 5.812187, 12.690734], [5.20608, 1.178889, 12.611305], [7.583778, -0.559083, 12.687471], [6.95657, 3.501866, 12.683617], [5.499548, -0.844501, 10.589276], [10.750267, 6.119615, 10.594192], [7.257886, 1.459843, 10.621152], [6.648986, 5.515756, 10.578457], [3.172681, 0.876073, 10.602325], [7.540454, -0.527186, 8.532151], [6.958475, 3.44826, 8.534364], [6.336022, 7.561122, 8.53128], [8.702988, 5.81412, 8.598815], [5.25025, 1.168621, 8.541436], [6.725306, 5.464579, 6.552751], [3.23916, 0.939219, 6.55281], [5.448211, -0.9139, 6.552882], [10.674844, 6.161058, 6.556734], [7.249529, 1.46633, 6.277426]]}, "relaxed_by_dft_angstrom": {"symbols": ["Ag", "Ag", "Ag", "Ag", "Ag", "Ag", "Ag", "Ag", "Ag", "Ag", "Ag", "Ag", "Ag", "Ag", "Ag", "Ag", "Ag", "Ag", "Ag", "Ag", "Ag", "Ag", "Ag", "Ag", "Ag", "Ag", "Ag", "Ag", "Ag", "Ag", "Ag", "Ag", "Ag", "Ag", "Ag", "Ag", "Ag", "Ag", "Ag", "Ag", "Ag", "Ag", "Ag", "Ag", "Ag", "Ag", "Ag", "Ag", "Ag", "Ag", "Ag", "Ag", "Ag", "Ag", "Ag", "Ag", "Ag", "Ag", "Ag", "Ag", "Ag", "Ag", "Ag", "Ag", "Ag", "Ag", "Ag", "Ag", "Ag", "Ag", "Ag", "Ag", "Ag", "Ag", "Ag", "Ag", "Ag", "Ag", "Ag", "Ag", "Ag", "In", "Ag", "Ag", "Ag", "Ag", "Ag", "Ag", "Ag", "Ag", "Ag", "Ag", "Ag", "Ag", "Ag", "Ag", "Ag", "Ag", "Ag", "Ag"], "cell": [[8.707596, -2.902532, 0.0], [2.902532, 8.707596, 0.0], [2.322026, 1.161013, 21.199068]], "positions": [[11.02928, 4.088482, 16.899361], [5.195487, 4.174321, 17.161962], [5.303159, 7.014437, 17.165231], [2.23558, 1.186436, 17.170331], [11.022537, 1.119057, 17.172584], [12.45786, 5.516426, 19.149959], [6.665086, 5.547815, 19.221132], [9.587212, 2.673581, 19.163169], [3.793563, 2.622792, 19.149631], [3.732997, 5.56869, 19.149813], [-0.008552, 0.03167, 0.018779], [8.710056, 0.029718, 0.018693], [8.707146, 2.937313, 0.035229], [5.209827, 4.090333, 21.201867], [2.884312, 5.837861, 0.019041], [1.461376, 1.511948, 2.08499], [10.18495, 1.460671, 2.085218], [10.121221, 4.407779, 2.086506], [4.326423, 4.354221, 2.07681], [7.246306, 1.478028, 2.013591], [2.895742, 2.926653, 4.340311], [2.880416, 5.912069, 4.069557], [11.681413, 5.848071, 4.068102], [8.621212, 0.019094, 4.064772], [8.707614, 2.853359, 4.06325], [4.291722, 7.317378, 14.675594], [9.573011, -0.268252, 14.951174], [9.065148, 3.683592, 14.705575], [11.393742, 2.0846, 14.679501], [4.875182, 3.136454, 14.678963], [9.296245, 1.70141, 12.684754], [2.867447, 2.913761, 12.672812], [11.04075, 4.062026, 12.616271], [4.670601, 5.219829, 12.678387], [12.773535, 6.441758, 12.684768], [11.32281, 2.037243, 10.604858], [4.931809, 3.203186, 10.600859], [4.351569, 7.269079, 10.61715], [9.567875, -0.2777, 10.590918], [8.996917, 3.75604, 10.592646], [4.639046, 5.268011, 8.532565], [1.150212, 0.55584, 8.533158], [9.250651, 1.753015, 8.532674], [2.897161, 2.911792, 8.604836], [11.063652, 4.068859, 8.541811], [9.626036, -0.335339, 6.54946], [9.051225, 3.839121, 6.554945], [2.553187, 4.888872, 6.55088], [4.871941, 3.253401, 6.555154], [4.34556, 7.270922, 6.278419], [5.212625, 1.186723, 16.896562], [11.01218, 7.081203, 17.172091], [8.195413, 1.211799, 17.165], [8.040414, 4.087667, 17.175616], [8.133095, 6.918588, 17.178958], [6.644559, 2.614406, 19.149601], [9.568696, -0.253558, 19.22358], [6.686851, 8.479682, 19.162614], [9.604466, 5.522719, 19.153977], [6.636248, -0.235373, 19.152647], [5.795761, 2.933826, 0.017978], [5.807583, 5.833687, 0.017118], [2.899514, 0.035077, 0.03517], [11.016444, 6.993037, 21.202267], [5.78462, 0.034041, 0.019819], [7.265809, 4.414489, 2.084382], [7.281906, 7.263935, 2.085361], [4.315423, 1.503793, 2.08698], [7.228765, -1.45005, 2.076607], [4.34418, 7.281776, 2.01514], [8.700511, 5.830153, 4.341775], [5.785055, 0.105127, 4.06919], [5.875262, 2.943158, 4.06663], [5.717131, 5.821455, 4.068454], [2.904802, -0.052634, 4.06413], [7.194458, 1.51067, 14.674119], [6.644353, 5.519193, 14.974037], [3.227563, 0.833972, 14.679878], [8.456738, 7.927514, 14.693251], [10.691542, 6.049344, 14.696215], [6.352264, 7.537986, 12.681154], [8.653558, 5.812187, 12.690734], [5.20608, 1.178889, 12.611305], [7.583778, -0.559083, 12.687471], [6.95657, 3.501866, 12.683617], [5.499548, -0.844501, 10.589276], [10.750267, 6.119615, 10.594192], [7.257886, 1.459843, 10.621152], [6.648986, 5.515756, 10.578457], [3.172681, 0.876073, 10.602325], [7.540454, -0.527186, 8.532151], [6.958475, 3.44826, 8.534364], [6.336022, 7.561122, 8.53128], [8.702988, 5.81412, 8.598815], [5.25025, 1.168621, 8.541436], [6.725306, 5.464579, 6.552751], [3.23916, 0.939219, 6.55281], [5.448211, -0.9139, 6.552882], [10.674844, 6.161058, 6.556734], [7.249529, 1.46633, 6.277426]]}}, {"cell": "Σ5(100) twist boundary with one In", "site": "interstitial, with the grains slid, 11 neighbours at 2.65–3.38 Å and the next at 4.02", "energy_from_the_grain_eV": 0.413, "k_mesh": [4, 4, 2], "energy_eV": -766000.5818057794, "stress_GPa": [[-0.5956, -0.0659, -0.115], [-0.0659, -0.3397, -0.0867], [-0.115, -0.0867, -0.7198]], "total_site_moment_bohr_magnetons": 0.0, "start_made_by": "relaxation in the learned potential PET-OMat", "start_angstrom": {"symbols": ["Ag", "Ag", "Ag", "Ag", "Ag", "Ag", "Ag", "Ag", "Ag", "Ag", "Ag", "Ag", "Ag", "Ag", "Ag", "Ag", "Ag", "Ag", "Ag", "Ag", "Ag", "Ag", "Ag", "Ag", "Ag", "Ag", "Ag", "Ag", "Ag", "Ag", "Ag", "Ag", "Ag", "Ag", "Ag", "Ag", "Ag", "Ag", "Ag", "Ag", "Ag", "Ag", "Ag", "Ag", "Ag", "Ag", "Ag", "Ag", "Ag", "Ag", "Ag", "Ag", "Ag", "Ag", "Ag", "Ag", "Ag", "Ag", "Ag", "Ag", "Ag", "Ag", "Ag", "Ag", "Ag", "Ag", "Ag", "Ag", "Ag", "Ag", "Ag", "Ag", "Ag", "Ag", "Ag", "Ag", "Ag", "Ag", "Ag", "Ag", "Ag", "Ag", "Ag", "Ag", "Ag", "Ag", "Ag", "Ag", "Ag", "Ag", "Ag", "Ag", "Ag", "Ag", "Ag", "Ag", "Ag", "Ag", "Ag", "Ag", "In"], "cell": [[8.707596, -2.902532, 0.0], [2.902532, 8.707596, 0.0], [2.322026, 1.161013, 21.199068]], "positions": [[10.47875, 3.803508, 17.108155], [4.745304, 4.231619, 17.135257], [4.438853, 6.973843, 17.299215], [2.222919, 1.168263, 17.068975], [10.702649, 1.036871, 17.206689], [12.11266, 5.385583, 19.477797], [6.389531, 5.45166, 19.060118], [9.147198, 2.473651, 19.20338], [3.509763, 2.500906, 19.200748], [3.337551, 5.39643, 19.304009], [-0.310743, -0.091917, 0.148446], [8.356158, -0.125512, 0.096825], [8.281672, 2.755989, 0.125377], [4.881612, 3.944292, 21.239226], [2.565894, 5.625508, 0.107671], [1.097581, 1.368716, 2.154015], [9.784797, 1.28096, 2.138531], [9.747837, 4.247103, 2.043332], [3.997725, 4.219771, 2.131146], [6.892305, 1.296096, 2.093406], [2.625706, 2.831311, 4.227042], [2.448977, 5.731813, 4.045417], [11.28311, 5.599172, 4.041142], [8.243504, -0.196001, 4.289826], [8.324995, 2.793764, 4.081479], [4.661308, 7.505962, 14.614292], [9.801338, -0.142882, 14.823563], [9.305361, 3.909332, 14.584617], [11.701742, 2.255831, 14.84669], [5.249243, 3.332338, 14.590621], [9.645869, 1.89718, 12.656269], [3.185031, 3.123161, 12.646348], [11.350666, 4.222999, 12.613953], [4.916936, 5.407415, 12.606244], [13.076479, 6.608333, 12.617931], [11.625229, 2.218671, 10.558247], [5.249134, 3.38593, 10.570927], [4.672983, 7.462944, 10.5938], [9.906116, -0.092031, 10.567924], [9.329129, 3.959685, 10.600874], [4.97352, 5.459768, 8.58913], [1.522329, 0.75574, 8.521259], [9.59391, 1.972269, 8.500352], [3.223053, 3.055946, 8.557124], [11.34643, 4.259851, 8.531645], [9.886036, -0.08077, 6.561064], [9.42971, 4.006071, 6.354671], [2.978443, 5.042788, 6.570664], [5.277013, 3.481876, 6.610927], [4.588129, 7.419342, 6.442666], [5.267166, 1.508231, 16.809299], [11.15983, 6.732853, 17.320228], [7.952583, 0.756367, 17.13494], [7.466758, 3.517256, 16.828541], [8.802236, 5.889756, 16.507862], [6.330177, 2.502537, 19.196565], [9.32855, -0.415033, 19.311687], [6.258477, 8.333913, 19.29085], [9.24716, 5.354204, 19.213656], [6.23878, -0.468018, 19.023883], [5.418297, 2.800009, 0.042801], [5.446759, 5.67027, 0.016798], [2.575745, -0.143591, 0.044783], [10.607364, 6.898791, 21.265329], [5.420094, -0.133308, 0.034757], [6.857146, 4.26967, 2.140802], [6.87476, 7.094571, 2.144111], [3.961943, 1.332054, 2.057278], [6.877789, -1.56219, 2.116894], [4.040451, 7.095409, 2.084724], [8.425664, 5.726269, 4.216196], [5.349723, -0.085238, 4.069664], [5.47969, 2.688041, 4.076086], [5.339779, 5.603642, 4.305496], [2.520768, -0.108962, 4.100896], [7.565405, 1.700673, 14.591181], [6.834104, 5.626534, 14.651736], [3.503778, 1.105196, 14.583452], [8.883807, 8.102, 14.698493], [11.058284, 6.205907, 14.634063], [6.719883, 7.722239, 12.627348], [9.016902, 6.015956, 12.639909], [5.544611, 1.33545, 12.576602], [7.890654, -0.386598, 12.621036], [7.280548, 3.692288, 12.572697], [5.837994, -0.685269, 10.575871], [11.066464, 6.286013, 10.582887], [7.595519, 1.65214, 10.586415], [6.997827, 5.718353, 10.580399], [3.510093, 1.061741, 10.599878], [7.880524, -0.354984, 8.58529], [7.331064, 3.66388, 8.530475], [6.693903, 7.777559, 8.519056], [9.03356, 5.958971, 8.5704], [5.547727, 1.355366, 8.543994], [6.992979, 5.729895, 6.567847], [3.634074, 1.106082, 6.363821], [5.883508, -0.761822, 6.591731], [11.077633, 6.374677, 6.589727], [7.485102, 1.618916, 6.434521], [6.922389, 7.74878, 16.643628]]}, "relaxed_by_dft_angstrom": {"symbols": ["Ag", "Ag", "Ag", "Ag", "Ag", "Ag", "Ag", "Ag", "Ag", "Ag", "Ag", "Ag", "Ag", "Ag", "Ag", "Ag", "Ag", "Ag", "Ag", "Ag", "Ag", "Ag", "Ag", "Ag", "Ag", "Ag", "Ag", "Ag", "Ag", "Ag", "Ag", "Ag", "Ag", "Ag", "Ag", "Ag", "Ag", "Ag", "Ag", "Ag", "Ag", "Ag", "Ag", "Ag", "Ag", "Ag", "Ag", "Ag", "Ag", "Ag", "Ag", "Ag", "Ag", "Ag", "Ag", "Ag", "Ag", "Ag", "Ag", "Ag", "Ag", "Ag", "Ag", "Ag", "Ag", "Ag", "Ag", "Ag", "Ag", "Ag", "Ag", "Ag", "Ag", "Ag", "Ag", "Ag", "Ag", "Ag", "Ag", "Ag", "Ag", "Ag", "Ag", "Ag", "Ag", "Ag", "Ag", "Ag", "Ag", "Ag", "Ag", "Ag", "Ag", "Ag", "Ag", "Ag", "Ag", "Ag", "Ag", "Ag", "In"], "cell": [[8.707596, -2.902532, 0.0], [2.902532, 8.707596, 0.0], [2.322026, 1.161013, 21.199068]], "positions": [[10.47875, 3.803508, 17.108155], [4.745304, 4.231619, 17.135257], [4.438853, 6.973843, 17.299215], [2.222919, 1.168263, 17.068975], [10.702649, 1.036871, 17.206689], [12.11266, 5.385583, 19.477797], [6.389531, 5.45166, 19.060118], [9.147198, 2.473651, 19.20338], [3.509763, 2.500906, 19.200748], [3.337551, 5.39643, 19.304009], [-0.310743, -0.091917, 0.148446], [8.356158, -0.125512, 0.096825], [8.281672, 2.755989, 0.125377], [4.881612, 3.944292, 21.239226], [2.565894, 5.625508, 0.107671], [1.097581, 1.368716, 2.154015], [9.784797, 1.28096, 2.138531], [9.747837, 4.247103, 2.043332], [3.997725, 4.219771, 2.131146], [6.892305, 1.296096, 2.093406], [2.625706, 2.831311, 4.227042], [2.448977, 5.731813, 4.045417], [11.28311, 5.599172, 4.041142], [8.243504, -0.196001, 4.289826], [8.324995, 2.793764, 4.081479], [4.661308, 7.505962, 14.614292], [9.801338, -0.142882, 14.823563], [9.305361, 3.909332, 14.584617], [11.701742, 2.255831, 14.84669], [5.249243, 3.332338, 14.590621], [9.645869, 1.89718, 12.656269], [3.185031, 3.123161, 12.646348], [11.350666, 4.222999, 12.613953], [4.916936, 5.407415, 12.606244], [13.076479, 6.608333, 12.617931], [11.625229, 2.218671, 10.558247], [5.249134, 3.38593, 10.570927], [4.672983, 7.462944, 10.5938], [9.906116, -0.092031, 10.567924], [9.329129, 3.959685, 10.600874], [4.97352, 5.459768, 8.58913], [1.522329, 0.75574, 8.521259], [9.59391, 1.972269, 8.500352], [3.223053, 3.055946, 8.557124], [11.34643, 4.259851, 8.531645], [9.886036, -0.08077, 6.561064], [9.42971, 4.006071, 6.354671], [2.978443, 5.042788, 6.570664], [5.277013, 3.481876, 6.610927], [4.588129, 7.419342, 6.442666], [5.267166, 1.508231, 16.809299], [11.15983, 6.732853, 17.320228], [7.952583, 0.756367, 17.13494], [7.466758, 3.517256, 16.828541], [8.802236, 5.889756, 16.507862], [6.330177, 2.502537, 19.196565], [9.32855, -0.415033, 19.311687], [6.258477, 8.333913, 19.29085], [9.24716, 5.354204, 19.213656], [6.23878, -0.468018, 19.023883], [5.418297, 2.800009, 0.042801], [5.446759, 5.67027, 0.016798], [2.575745, -0.143591, 0.044783], [10.607364, 6.898791, 21.265329], [5.420094, -0.133308, 0.034757], [6.857146, 4.26967, 2.140802], [6.87476, 7.094571, 2.144111], [3.961943, 1.332054, 2.057278], [6.877789, -1.56219, 2.116894], [4.040451, 7.095409, 2.084724], [8.425664, 5.726269, 4.216196], [5.349723, -0.085238, 4.069664], [5.47969, 2.688041, 4.076086], [5.339779, 5.603642, 4.305496], [2.520768, -0.108962, 4.100896], [7.565405, 1.700673, 14.591181], [6.834104, 5.626534, 14.651736], [3.503778, 1.105196, 14.583452], [8.883807, 8.102, 14.698493], [11.058284, 6.205907, 14.634063], [6.719883, 7.722239, 12.627348], [9.016902, 6.015956, 12.639909], [5.544611, 1.33545, 12.576602], [7.890654, -0.386598, 12.621036], [7.280548, 3.692288, 12.572697], [5.837994, -0.685269, 10.575871], [11.066464, 6.286013, 10.582887], [7.595519, 1.65214, 10.586415], [6.997827, 5.718353, 10.580399], [3.510093, 1.061741, 10.599878], [7.880524, -0.354984, 8.58529], [7.331064, 3.66388, 8.530475], [6.693903, 7.777559, 8.519056], [9.03356, 5.958971, 8.5704], [5.547727, 1.355366, 8.543994], [6.992979, 5.729895, 6.567847], [3.634074, 1.106082, 6.363821], [5.883508, -0.761822, 6.591731], [11.077633, 6.374677, 6.589727], [7.485102, 1.618916, 6.434521], [6.922389, 7.74878, 16.643628]]}}], "run_times": ["r²SCAN equation of state in the DFT code (1 atoms): 14 s on 16 vCPUs (Intel Xeon).", "vibrations with the learned potential PET-OMat (108 atoms): 63 s on 16 vCPUs (Intel Xeon).", "search for sites, and vibrations, with the learned potential PET-OMat, 4 runs (88 to 108 atoms): 110 to 232 s each on 16 vCPUs (AMD EPYC, Intel Xeon).", "r²SCAN relaxation, 16 runs (88 to 108 atoms): 106 to 627 s each on 16 vCPUs (AMD EPYC, Intel Xeon).", "search for the boundary's structure with the learned potential PET-OMat, 3 runs (88 to 100 atoms): 48 to 56 s each on 16 vCPUs (Intel Xeon)."]}